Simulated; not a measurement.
{"material": "Sn in hcp Co at 700 K", "family": "solutes at the grain boundaries of liners, plugs and other chip metals", "design": {"metal": "hcp Co", "solute": "Sn", "kelvin": 700}, "subject": "A solute's segregation to high-angle grain boundaries of a metal", "method": "The DFT code: r²SCAN with PAW at 420 eV and Gaussian smearing of 0.2 eV, extrapolated to none, with spin where the host is Co, and a starting spin on solutes that may keep one. One solute lies in a crystal of 96 to 128 atoms, or at one of three high-angle boundaries in a periodic bicrystal of 80 to 112. The learned potential PET-OMat (or PET-MAD, for Ti, and for O and F in Co, Mo and W) picks up to four sites at each, and DFT relaxes them. The boundaries' widths, the harmonic vibrations and the thermal expansion come from such a potential. White and Coghlan's isotherm combines the sites. Each energy is corrected, from DFT's stress, for the strain that the cell would release if the grain could swell or the boundary widen. The boundary's stiffness is the potential's.", "check_against_measurements": {"summary": "No usable free energy of one solute was found measured in any of these metals, so the checks are on others. On fourteen pairs in Cu, Ni, Al, Pt and Nb, the change between two solutes was 0.28 eV off, against 0.46 for predicting no change, and on ten in Fe it was 0.55 against 0.35, mostly since P and S were 1.1 and 0.7 eV too strong, with nearly every large change in the right direction. The measured values were about 0.6 of ours, so the error grows with the strength. Four pairs in hcp metals were checked, which is too few for a verdict. Ca and Y in Mg (−0.37 and −0.25 eV) were near the −0.32 and −0.27 that we derived from single boundaries' profiles (Mouhib 2024, whose own value from the peak is about −0.16, and Robson 2016). Co and Cr in Zr were too strong by 1.2 and 0.5 eV, against tracer diffusion's −0.07 and 0 (Corvalán Moya 2007), and the cause is unchecked. In an as-grown Ru film, which needn't be at equilibrium, one impurity that segregates in our calculation wasn't enriched at the boundaries (Wang and co-workers). Nothing checks the deepest site or the added volume, and the clean boundaries' energies, which the reports print, failed a check against hot metals, by threefold in W and Mo.", "properties": {"free energy of segregation to the boundaries": {"bar": "unchecked", "least_change_taken_as_resolved": "0.7 eV"}}, "failed": {"a clean boundary's energy": "an error in a change of 0.60 in the logarithm, against a bar of 0.30 and 0.50 for predicting no change"}}, "limits": "Three ordered boundaries stand for a polycrystal's. The sites fill independently, so solutes neither attract nor repel one another, beyond their own images 5 to 10 Å away. Whether the solute would dissolve or precipitate isn't tested. A site is set aside if the boundary rebuilds around it and stays so without the solute. In the small cell one grain can slide about 1 Å towards a solute. Such sites are kept, and their number is rough. A solute with no preference comes out near −0.05 eV, since the sites that are counted can make several monolayers. The boundaries in Ti, hcp Co and Au include twins or other boundaries of low energy, since some that are more general rebuild in the potential. r²SCAN in the DFT code gives hcp Co a fault of −75 mJ/m², against a measured 27 (Korner 1983), and magnetises Pd, which is held nonmagnetic here. The causes are unchecked. A solute with spin starts from one state in each cell, and no lower one is sought. In test cells of non-magnetic metals, of which only Cu's had a grain boundary, other starts lowered none by more than 0.13 eV, except Co in Au (0.7 eV). At the twist boundaries of Ti and hcp Co, the k-mesh lacks some of the cell's symmetry along its long axis, which the DFT code may warn of. The effect wasn't measured.", "values": [{"property": "volume that one dissolved atom adds", "value": 9.268, "unit": "Å³"}, {"property": "free energy of segregation to the boundaries", "value": -0.324, "unit": "eV"}, {"property": "segregation energy at the deepest site that was calculated", "value": -0.574, "unit": "eV"}], "free_energy_of_segregation_eV_by_kelvin": {"400": -0.324, "500": -0.322, "600": -0.322, "700": -0.324, "800": -0.326, "900": -0.329}, "report": "Co is hcp here, with a = 2.471 Å, c = 4.017 Å and a bulk modulus of 233 GPa, and is ferromagnetic, with 1.88 µB an atom.\nIn the grain, Sn (in place of one Co, 12 neighbours at 2.56–2.58 Å and the next at 3.49) changes the volume by +9.27 Å³, or +87% of one Co atom's. The learned potential PET-OMat relaxed that cell, and r²SCAN relaxed it further.\nThe energy to move one Sn from the grain to each site, without vibrations, so that a negative one attracts it. The learned potential PET-OMat picked and first relaxed these sites, and r²SCAN in the DFT code relaxed them further wherever its forces asked for that. A site's number names a place in that clean boundary, and is the same for every solute in this metal. Its count can take in other sites that are nearly alike.\n  (11-22) twin, clean 0.46 J/m² at 0 K:\n    -0.41 eV, counted as 9.9 sites/nm² (in place of one Co, 0.0 Å from site 3, with like sites only 2.48 Å apart, 12 neighbours at 2.58–2.65 Å and the next at 3.42)\n    -0.26 eV, counted as 19.8 sites/nm² (in place of one Co, 0.1 Å from site 1, with like sites only 2.31 Å apart, 11 neighbours at 2.47–2.65 Å and the next at 3.25)\n    -0.07 eV, counted as 19.8 sites/nm² (in place of one Co, 0.0 Å from site 2, with like sites only 2.46 Å apart, 12 neighbours at 2.54–2.63 Å and the next at 3.44)\n    Sites set aside, since the metal stayed rebuilt in the potential once the solute was gone: 2.\n  (10-13) twin, clean 0.31 J/m² at 0 K:\n    -0.57 eV, counted as 5.3 sites/nm² (in place of one Co, 0.0 Å from site 4, with like sites only 2.47 Å apart, 12 neighbours at 2.57–2.64 Å and the next at 3.49)\n    -0.23 eV, counted as 21.4 sites/nm² (in place of one Co, 0.0 Å from site 7, with like sites only 2.45 Å apart, 12 neighbours at 2.53–2.65 Å and the next at 3.43)\n    -0.14 eV, counted as 10.7 sites/nm² (in place of one Co, 0.1 Å from site 1, with like sites only 2.33 Å apart, 11 neighbours at 2.47–2.60 Å and the next at 3.35)\n  Σ7(0001) twist, clean 0.39 J/m² at 0 K:\n    -0.05 eV, counted as 16.2 sites/nm² (in place of one Co, with the grains slid, 10 neighbours at 2.43–2.57 Å and the next at 3.26)\n    +0.13 eV, counted as 5.4 sites/nm² (in place of one Co, 0.0 Å from site 3, 12 neighbours at 2.51–2.61 Å and the next at 3.46)\n    +0.17 eV, counted as 32.4 sites/nm² (in place of one Co, 0.0 Å from site 6, with like sites only 2.42 Å apart, 12 neighbours at 2.54–2.59 Å and the next at 3.46)\n    Sites set aside, since the metal stayed rebuilt in the potential once the solute was gone: 1.\nTo the three boundaries together, at 700 K and a quarter of a monolayer, the free energy of segregation is -0.32 eV. It would be -0.33 without the vibrations and thermal expansion, which are the learned potential's, on the structures that it relaxed.\nThe isotherm gives every solute a lone atom's energy, even on neighbouring sites. If only every second one could fill where like sites are marked as close, and no site but those listed, the free energy would be -0.27 eV.", "cells": [{"cell": "clean grain", "dft_version": "0.2.0", "k_mesh": [7, 7, 5], "energy_eV": -492626.2541884353, "stress_GPa": [[-0.0817, 0.0, -0.0], [0.0, -0.0817, -0.0], [-0.0, -0.0, -0.3744]], "total_site_moment_bohr_magnetons": 180.86, "start_made_by": "the ideal lattice", "start_angstrom": {"symbols": ["Co", "Co", "Co", "Co", "Co", "Co", "Co", "Co", "Co", "Co", "Co", "Co", "Co", "Co", "Co", "Co", "Co", "Co", "Co", "Co", "Co", "Co", "Co", "Co", "Co", "Co", "Co", "Co", "Co", "Co", "Co", "Co", "Co", "Co", "Co", "Co", "Co", "Co", "Co", "Co", "Co", "Co", "Co", "Co", "Co", "Co", "Co", "Co", "Co", "Co", "Co", "Co", "Co", "Co", "Co", "Co", "Co", "Co", "Co", "Co", "Co", "Co", "Co", "Co", "Co", "Co", "Co", "Co", "Co", "Co", "Co", "Co", "Co", "Co", "Co", "Co", "Co", "Co", "Co", "Co", "Co", "Co", "Co", "Co", "Co", "Co", "Co", "Co", "Co", "Co", "Co", "Co", "Co", "Co", "Co", "Co"], "cell": [[9.8848, 0.0, 0.0], [-4.9424, 8.560488, 0.0], [0.0, 0.0, 12.0507]], "positions": [[0.0, 0.0, 0.0], [0.0, 1.426748, 2.00845], [0.0, 0.0, 4.0169], [0.0, 1.426748, 6.02535], [0.0, 0.0, 8.0338], [0.0, 1.426748, 10.04225], [-1.2356, 2.140122, 0.0], [-1.2356, 3.56687, 2.00845], [-1.2356, 2.140122, 4.0169], [-1.2356, 3.56687, 6.02535], [-1.2356, 2.140122, 8.0338], [-1.2356, 3.56687, 10.04225], [-2.4712, 4.280244, 0.0], [-2.4712, 5.706992, 2.00845], [-2.4712, 4.280244, 4.0169], [-2.4712, 5.706992, 6.02535], [-2.4712, 4.280244, 8.0338], [-2.4712, 5.706992, 10.04225], [-3.7068, 6.420366, 0.0], [-3.7068, 7.847114, 2.00845], [-3.7068, 6.420366, 4.0169], [-3.7068, 7.847114, 6.02535], [-3.7068, 6.420366, 8.0338], [-3.7068, 7.847114, 10.04225], [2.4712, 0.0, 0.0], [2.4712, 1.426748, 2.00845], [2.4712, 0.0, 4.0169], [2.4712, 1.426748, 6.02535], [2.4712, 0.0, 8.0338], [2.4712, 1.426748, 10.04225], [1.2356, 2.140122, 0.0], [1.2356, 3.56687, 2.00845], [1.2356, 2.140122, 4.0169], [1.2356, 3.56687, 6.02535], [1.2356, 2.140122, 8.0338], [1.2356, 3.56687, 10.04225], [0.0, 4.280244, 0.0], [0.0, 5.706992, 2.00845], [0.0, 4.280244, 4.0169], [0.0, 5.706992, 6.02535], [0.0, 4.280244, 8.0338], [0.0, 5.706992, 10.04225], [-1.2356, 6.420366, 0.0], [-1.2356, 7.847114, 2.00845], [-1.2356, 6.420366, 4.0169], [-1.2356, 7.847114, 6.02535], [-1.2356, 6.420366, 8.0338], [-1.2356, 7.847114, 10.04225], [4.9424, 0.0, 0.0], [4.9424, 1.426748, 2.00845], [4.9424, 0.0, 4.0169], [4.9424, 1.426748, 6.02535], [4.9424, 0.0, 8.0338], [4.9424, 1.426748, 10.04225], [3.7068, 2.140122, 0.0], [3.7068, 3.56687, 2.00845], [3.7068, 2.140122, 4.0169], [3.7068, 3.56687, 6.02535], [3.7068, 2.140122, 8.0338], [3.7068, 3.56687, 10.04225], [2.4712, 4.280244, 0.0], [2.4712, 5.706992, 2.00845], [2.4712, 4.280244, 4.0169], [2.4712, 5.706992, 6.02535], [2.4712, 4.280244, 8.0338], [2.4712, 5.706992, 10.04225], [1.2356, 6.420366, 0.0], [1.2356, 7.847114, 2.00845], [1.2356, 6.420366, 4.0169], [1.2356, 7.847114, 6.02535], [1.2356, 6.420366, 8.0338], [1.2356, 7.847114, 10.04225], [7.4136, 0.0, 0.0], [7.4136, 1.426748, 2.00845], [7.4136, 0.0, 4.0169], [7.4136, 1.426748, 6.02535], [7.4136, 0.0, 8.0338], [7.4136, 1.426748, 10.04225], [6.178, 2.140122, 0.0], [6.178, 3.56687, 2.00845], [6.178, 2.140122, 4.0169], [6.178, 3.56687, 6.02535], [6.178, 2.140122, 8.0338], [6.178, 3.56687, 10.04225], [4.9424, 4.280244, 0.0], [4.9424, 5.706992, 2.00845], [4.9424, 4.280244, 4.0169], [4.9424, 5.706992, 6.02535], [4.9424, 4.280244, 8.0338], [4.9424, 5.706992, 10.04225], [3.7068, 6.420366, 0.0], [3.7068, 7.847114, 2.00845], [3.7068, 6.420366, 4.0169], [3.7068, 7.847114, 6.02535], [3.7068, 6.420366, 8.0338], [3.7068, 7.847114, 10.04225]]}, "relaxed_by_dft_angstrom": {"symbols": ["Co", "Co", "Co", "Co", "Co", "Co", "Co", "Co", "Co", "Co", "Co", "Co", "Co", "Co", "Co", "Co", "Co", "Co", "Co", "Co", "Co", "Co", "Co", "Co", "Co", "Co", "Co", "Co", "Co", "Co", "Co", "Co", "Co", "Co", "Co", "Co", "Co", "Co", "Co", "Co", "Co", "Co", "Co", "Co", "Co", "Co", "Co", "Co", "Co", "Co", "Co", "Co", "Co", "Co", "Co", "Co", "Co", "Co", "Co", "Co", "Co", "Co", "Co", "Co", "Co", "Co", "Co", "Co", "Co", "Co", "Co", "Co", "Co", "Co", "Co", "Co", "Co", "Co", "Co", "Co", "Co", "Co", "Co", "Co", "Co", "Co", "Co", "Co", "Co", "Co", "Co", "Co", "Co", "Co", "Co", "Co"], "cell": [[9.8848, 0.0, 0.0], [-4.9424, 8.560488, 0.0], [0.0, 0.0, 12.0507]], "positions": [[-0.0, 0.0, -0.0], [-0.0, 1.426748, 2.00845], [-0.0, 0.0, 4.0169], [-0.0, 1.426748, 6.02535], [-0.0, 0.0, 8.0338], [-0.0, 1.426748, 10.04225], [-1.2356, 2.140122, -0.0], [-1.2356, 3.56687, 2.00845], [-1.2356, 2.140122, 4.0169], [-1.2356, 3.56687, 6.02535], [-1.2356, 2.140122, 8.0338], [-1.2356, 3.56687, 10.04225], [-2.4712, 4.280244, -0.0], [-2.4712, 5.706992, 2.00845], [-2.4712, 4.280244, 4.0169], [-2.4712, 5.706992, 6.02535], [-2.4712, 4.280244, 8.0338], [-2.4712, 5.706992, 10.04225], [-3.7068, 6.420366, -0.0], [-3.7068, 7.847114, 2.00845], [-3.7068, 6.420366, 4.0169], [-3.7068, 7.847114, 6.02535], [-3.7068, 6.420366, 8.0338], [-3.7068, 7.847114, 10.04225], [2.4712, 0.0, -0.0], [2.4712, 1.426748, 2.00845], [2.4712, 0.0, 4.0169], [2.4712, 1.426748, 6.02535], [2.4712, 0.0, 8.0338], [2.4712, 1.426748, 10.04225], [1.2356, 2.140122, -0.0], [1.2356, 3.56687, 2.00845], [1.2356, 2.140122, 4.0169], [1.2356, 3.56687, 6.02535], [1.2356, 2.140122, 8.0338], [1.2356, 3.56687, 10.04225], [-0.0, 4.280244, -0.0], [-0.0, 5.706992, 2.00845], [-0.0, 4.280244, 4.0169], [-0.0, 5.706992, 6.02535], [-0.0, 4.280244, 8.0338], [-0.0, 5.706992, 10.04225], [-1.2356, 6.420366, -0.0], [-1.2356, 7.847114, 2.00845], [-1.2356, 6.420366, 4.0169], [-1.2356, 7.847114, 6.02535], [-1.2356, 6.420366, 8.0338], [-1.2356, 7.847114, 10.04225], [4.9424, 0.0, -0.0], [4.9424, 1.426748, 2.00845], [4.9424, 0.0, 4.0169], [4.9424, 1.426748, 6.02535], [4.9424, 0.0, 8.0338], [4.9424, 1.426748, 10.04225], [3.7068, 2.140122, -0.0], [3.7068, 3.56687, 2.00845], [3.7068, 2.140122, 4.0169], [3.7068, 3.56687, 6.02535], [3.7068, 2.140122, 8.0338], [3.7068, 3.56687, 10.04225], [2.4712, 4.280244, -0.0], [2.4712, 5.706992, 2.00845], [2.4712, 4.280244, 4.0169], [2.4712, 5.706992, 6.02535], [2.4712, 4.280244, 8.0338], [2.4712, 5.706992, 10.04225], [1.2356, 6.420366, -0.0], [1.2356, 7.847114, 2.00845], [1.2356, 6.420366, 4.0169], [1.2356, 7.847114, 6.02535], [1.2356, 6.420366, 8.0338], [1.2356, 7.847114, 10.04225], [7.4136, 0.0, -0.0], [7.4136, 1.426748, 2.00845], [7.4136, 0.0, 4.0169], [7.4136, 1.426748, 6.02535], [7.4136, 0.0, 8.0338], [7.4136, 1.426748, 10.04225], [6.178, 2.140122, -0.0], [6.178, 3.56687, 2.00845], [6.178, 2.140122, 4.0169], [6.178, 3.56687, 6.02535], [6.178, 2.140122, 8.0338], [6.178, 3.56687, 10.04225], [4.9424, 4.280244, -0.0], [4.9424, 5.706992, 2.00845], [4.9424, 4.280244, 4.0169], [4.9424, 5.706992, 6.02535], [4.9424, 4.280244, 8.0338], [4.9424, 5.706992, 10.04225], [3.7068, 6.420366, -0.0], [3.7068, 7.847114, 2.00845], [3.7068, 6.420366, 4.0169], [3.7068, 7.847114, 6.02535], [3.7068, 6.420366, 8.0338], [3.7068, 7.847114, 10.04225]]}}, {"cell": "grain with one Sn", "site": "in place of one Co, 12 neighbours at 2.56–2.58 Å and the next at 3.49", "energy_from_the_grain_eV": 0.0, "dft_version": "0.2.0", "k_mesh": [7, 7, 5], "energy_eV": -493532.1607474372, "stress_GPa": [[-2.2087, -0.0, -0.0], [-0.0, -2.2087, -0.0], [-0.0, -0.0, -2.4625]], "total_site_moment_bohr_magnetons": 177.86, "start_made_by": "relaxation in the learned potential PET-OMat", "start_angstrom": {"symbols": ["Sn", "Co", "Co", "Co", "Co", "Co", "Co", "Co", "Co", "Co", "Co", "Co", "Co", "Co", "Co", "Co", "Co", "Co", "Co", "Co", "Co", "Co", "Co", "Co", "Co", "Co", "Co", "Co", "Co", "Co", "Co", "Co", "Co", "Co", "Co", "Co", "Co", "Co", "Co", "Co", "Co", "Co", "Co", "Co", "Co", "Co", "Co", "Co", "Co", "Co", "Co", "Co", "Co", "Co", "Co", "Co", "Co", "Co", "Co", "Co", "Co", "Co", "Co", "Co", "Co", "Co", "Co", "Co", "Co", "Co", "Co", "Co", "Co", "Co", "Co", "Co", "Co", "Co", "Co", "Co", "Co", "Co", "Co", "Co", "Co", "Co", "Co", "Co", "Co", "Co", "Co", "Co", "Co", "Co", "Co", "Co"], "cell": [[9.8848, 0.0, 0.0], [-4.9424, 8.560488, 0.0], [0.0, 0.0, 12.0507]], "positions": [[0.000944, 0.003896, 0.004883], [0.000944, 1.482633, 2.110208], [0.000944, 0.003896, 4.038372], [0.000944, 1.433943, 6.030233], [0.000944, 0.003896, 8.022094], [0.000944, 1.482633, 9.950258], [-1.277043, 2.221937, 0.004883], [-1.236062, 3.580244, 2.024587], [-1.243689, 2.150424, 4.03875], [-1.233934, 3.575994, 6.030233], [-1.243689, 2.150424, 8.021716], [-1.236062, 3.580244, 10.035879], [-2.465209, 4.287054, 0.004883], [-2.462751, 5.704932, 2.024587], [-2.471951, 4.283162, 4.027414], [-2.465368, 5.7089, 6.030233], [-2.471951, 4.283162, 8.033052], [-2.462751, 5.704932, 10.035879], [-3.65957, 6.348595, 0.004883], [-3.660833, 7.825016, 2.110208], [-3.704825, 6.413237, 4.03875], [-3.703, 7.849361, 6.030233], [-3.704825, 6.413237, 8.021716], [-3.660833, 7.825016, 9.950258], [2.560817, 0.001645, 0.004883], [2.473214, 1.431262, 2.012948], [2.482208, 0.008517, 4.03875], [2.476022, 1.432883, 6.030233], [2.482208, 0.008517, 8.021716], [2.473214, 1.431262, 10.047518], [1.278931, 2.221937, 0.004883], [1.23795, 3.580244, 2.024587], [1.245577, 2.150424, 4.03875], [1.235822, 3.575994, 6.030233], [1.245577, 2.150424, 8.021716], [1.23795, 3.580244, 10.035879], [0.000944, 4.292472, 0.004883], [0.000944, 5.710888, 2.017812], [0.000944, 4.285106, 4.025777], [0.000944, 5.710888, 6.030233], [0.000944, 4.285106, 8.034689], [0.000944, 5.710888, 10.042655], [-1.22744, 6.420097, 0.004883], [-1.225745, 7.847489, 2.024587], [-1.23382, 6.42378, 4.025777], [-1.23049, 7.847772, 6.030233], [-1.23382, 6.42378, 8.034689], [-1.225745, 7.847489, 10.035879], [4.943344, -0.001932, 0.004883], [4.943344, 1.428403, 2.014452], [4.943344, 0.005854, 4.027414], [4.943344, 1.432055, 6.030233], [4.943344, 0.005854, 8.033052], [4.943344, 1.428403, 10.046014], [3.714749, 2.148063, 0.004883], [3.705803, 3.571887, 2.014452], [3.709203, 2.144861, 4.018598], [3.708966, 3.570061, 6.030233], [3.709203, 2.144861, 8.041868], [3.705803, 3.571887, 10.046014], [2.467097, 4.287054, 0.004883], [2.464639, 5.704932, 2.024587], [2.473839, 4.283162, 4.027414], [2.467256, 5.7089, 6.030233], [2.473839, 4.283162, 8.033052], [2.464639, 5.704932, 10.035879], [1.229329, 6.420097, 0.004883], [1.227633, 7.847489, 2.024587], [1.235708, 6.42378, 4.025777], [1.232378, 7.847772, 6.030233], [1.235708, 6.42378, 8.034689], [1.227633, 7.847489, 10.035879], [7.325871, 0.001645, 0.004883], [7.413475, 1.431262, 2.012948], [7.40448, 0.008517, 4.03875], [7.410666, 1.432883, 6.030233], [7.40448, 0.008517, 8.021716], [7.413475, 1.431262, 10.047518], [6.171939, 2.148063, 0.004883], [6.180885, 3.571887, 2.014452], [6.177485, 2.144861, 4.018598], [6.177722, 3.570061, 6.030233], [6.177485, 2.144861, 8.041868], [6.180885, 3.571887, 10.046014], [4.943344, 4.276052, 0.004883], [4.943344, 5.709653, 2.012948], [4.943344, 4.282456, 4.018598], [4.943344, 5.706411, 6.030233], [4.943344, 4.282456, 8.041868], [4.943344, 5.709653, 10.047518], [3.661458, 6.348595, 0.004883], [3.662721, 7.825016, 2.110208], [3.706713, 6.413237, 4.03875], [3.704888, 7.849361, 6.030233], [3.706713, 6.413237, 8.021716], [3.662721, 7.825016, 9.950258]]}, "relaxed_by_dft_angstrom": {"symbols": ["Sn", "Co", "Co", "Co", "Co", "Co", "Co", "Co", "Co", "Co", "Co", "Co", "Co", "Co", "Co", "Co", "Co", "Co", "Co", "Co", "Co", "Co", "Co", "Co", "Co", "Co", "Co", "Co", "Co", "Co", "Co", "Co", "Co", "Co", "Co", "Co", "Co", "Co", "Co", "Co", "Co", "Co", "Co", "Co", "Co", "Co", "Co", "Co", "Co", "Co", "Co", "Co", "Co", "Co", "Co", "Co", "Co", "Co", "Co", "Co", "Co", "Co", "Co", "Co", "Co", "Co", "Co", "Co", "Co", "Co", "Co", "Co", "Co", "Co", "Co", "Co", "Co", "Co", "Co", "Co", "Co", "Co", "Co", "Co", "Co", "Co", "Co", "Co", "Co", "Co", "Co", "Co", "Co", "Co", "Co", "Co"], "cell": [[9.8848, 0.0, 0.0], [-4.9424, 8.560488, 0.0], [0.0, 0.0, 12.0507]], "positions": [[0.000944, 0.003896, 0.004883], [0.000944, 1.475737, 2.117841], [0.000944, 0.003896, 4.056404], [0.000944, 1.441982, 6.030233], [0.000944, 0.003896, 8.004062], [0.000944, 1.475737, 9.942625], [-1.272697, 2.224761, 0.004883], [-1.236348, 3.584802, 2.02117], [-1.244842, 2.150669, 4.032741], [-1.233502, 3.57824, 6.030233], [-1.244842, 2.150669, 8.027725], [-1.236348, 3.584802, 10.039296], [-2.470066, 4.28425, 0.004883], [-2.458946, 5.702405, 2.02117], [-2.472557, 4.282812, 4.027768], [-2.463206, 5.708151, 6.030233], [-2.472557, 4.282812, 8.032698], [-2.458946, 5.702405, 10.039296], [-3.654951, 6.350947, 0.004883], [-3.666804, 7.828464, 2.117841], [-3.705189, 6.412115, 4.032741], [-3.696038, 7.845342, 6.030233], [-3.705189, 6.412115, 8.027725], [-3.666804, 7.828464, 9.942625], [2.561089, -0.00353, 0.004883], [2.474345, 1.431915, 2.009911], [2.482997, 0.009393, 4.032741], [2.475471, 1.432565, 6.030233], [2.482997, 0.009393, 8.027725], [2.474345, 1.431915, 10.050555], [1.274585, 2.224761, 0.004883], [1.238236, 3.584802, 2.02117], [1.24673, 2.150669, 4.032741], [1.23539, 3.57824, 6.030233], [1.24673, 2.150669, 8.027725], [1.238236, 3.584802, 10.039296], [0.000944, 4.308737, 0.004883], [0.000944, 5.710888, 2.029853], [0.000944, 4.283937, 4.031469], [0.000944, 5.710888, 6.030233], [0.000944, 4.283937, 8.028997], [0.000944, 5.710888, 10.030613], [-1.213354, 6.411964, 0.004883], [-1.221655, 7.845458, 2.02117], [-1.234832, 6.424364, 4.031469], [-1.22876, 7.846274, 6.030233], [-1.234832, 6.424364, 8.028997], [-1.221655, 7.845458, 10.039296], [4.943344, 0.003677, 0.004883], [4.943344, 1.429488, 2.014839], [4.943344, 0.006553, 4.027768], [4.943344, 1.430445, 6.030233], [4.943344, 0.006553, 8.032698], [4.943344, 1.429488, 10.045627], [3.719358, 2.150724, 0.004883], [3.706742, 3.571345, 2.014839], [3.709925, 2.145278, 4.017011], [3.707571, 3.570866, 6.030233], [3.709925, 2.145278, 8.043455], [3.706742, 3.571345, 10.045627], [2.471954, 4.28425, 0.004883], [2.460835, 5.702405, 2.02117], [2.474445, 4.282812, 4.027768], [2.465095, 5.708151, 6.030233], [2.474445, 4.282812, 8.032698], [2.460835, 5.702405, 10.039296], [1.215242, 6.411964, 0.004883], [1.223543, 7.845458, 2.02117], [1.23672, 6.424364, 4.031469], [1.230648, 7.846274, 6.030233], [1.23672, 6.424364, 8.028997], [1.223543, 7.845458, 10.039296], [7.325599, -0.00353, 0.004883], [7.412343, 1.431915, 2.009911], [7.403691, 0.009393, 4.032741], [7.411218, 1.432565, 6.030233], [7.403691, 0.009393, 8.027725], [7.412343, 1.431915, 10.050555], [6.16733, 2.150724, 0.004883], [6.179946, 3.571345, 2.014839], [6.176763, 2.145278, 4.017011], [6.179117, 3.570866, 6.030233], [6.176763, 2.145278, 8.043455], [6.179946, 3.571345, 10.045627], [4.943344, 4.27073, 0.004883], [4.943344, 5.708347, 2.009911], [4.943344, 4.281622, 4.017011], [4.943344, 5.707047, 6.030233], [4.943344, 4.281622, 8.043455], [4.943344, 5.708347, 10.050555], [3.65684, 6.350947, 0.004883], [3.668692, 7.828464, 2.117841], [3.707077, 6.412115, 4.032741], [3.697926, 7.845342, 6.030233], [3.707077, 6.412115, 8.027725], [3.668692, 7.828464, 9.942625]]}}, {"cell": "clean (11-22) twin boundary", "dft_version": "0.2.0", "k_mesh": [5, 5, 2], "energy_eV": -410519.5424346271, "stress_GPa": [[1.3604, -0.0, -0.0], [-0.0, 0.4799, -0.1752], [-0.0, -0.1752, 0.0908]], "total_site_moment_bohr_magnetons": 152.52, "start_made_by": "relaxation in the learned potential PET-OMat", "start_angstrom": {"symbols": ["Co", "Co", "Co", "Co", "Co", "Co", "Co", "Co", "Co", "Co", "Co", "Co", "Co", "Co", "Co", "Co", "Co", "Co", "Co", "Co", "Co", "Co", "Co", "Co", "Co", "Co", "Co", "Co", "Co", "Co", "Co", "Co", "Co", "Co", "Co", "Co", "Co", "Co", "Co", "Co", "Co", "Co", "Co", "Co", "Co", "Co", "Co", "Co", "Co", "Co", "Co", "Co", "Co", "Co", "Co", "Co", "Co", "Co", "Co", "Co", "Co", "Co", "Co", "Co", "Co", "Co", "Co", "Co", "Co", "Co", "Co", "Co", "Co", "Co", "Co", "Co", "Co", "Co", "Co", "Co"], "cell": [[4.280244, 4.716176, -0.0], [-4.280244, 4.716176, -0.0], [0.0, 0.786029, 21.322806]], "positions": [[0.723944, 2.575243, 16.57412], [1.429356, 4.933331, 16.57412], [-1.423323, 6.639956, 17.659697], [-0.703622, 8.998044, 17.659697], [-3.556902, 5.983425, 18.693677], [1.429957, 3.625337, 18.693677], [2.86173, 5.321001, 19.757704], [-0.70843, 7.679089, 19.757704], [0.722395, 4.665199, 20.803039], [-2.849339, 7.023287, 20.803039], [2.862517, 3.218918, 0.538792], [-0.709217, 5.577006, 0.538792], [0.721608, 2.563116, 1.584127], [-2.848552, 4.921204, 1.584127], [-1.41678, 6.616868, 2.648154], [3.570079, 4.25878, 2.648154], [0.716799, 1.244161, 3.682134], [1.4365, 3.602249, 3.682134], [-1.416178, 5.308874, 4.767712], [-0.710766, 7.666962, 4.767712], [3.580911, 5.60091, 15.579038], [-1.427612, 7.958998, 15.579038], [0.703545, 3.863299, 14.423604], [-2.830489, 6.221387, 14.423604], [-1.425213, 7.945922, 13.262714], [-0.701731, 5.587834, 13.262714], [0.724181, 2.568097, 12.275909], [1.429119, 4.926185, 12.275909], [-1.421159, 6.626844, 11.177672], [-0.705785, 8.984932, 11.177672], [0.718963, 1.257273, 10.164159], [1.434337, 3.615361, 10.164159], [-1.415941, 5.31602, 9.065922], [-0.711003, 7.674108, 9.065922], [0.714909, 4.65437, 8.079118], [1.438391, 2.296283, 8.079118], [2.843667, 4.020818, 6.918227], [-0.690367, 6.378906, 6.918227], [1.440789, 2.283207, 5.762793], [-3.567734, 4.641295, 5.762793], [0.723944, 7.291419, 16.57412], [-2.850888, 4.933331, 16.57412], [2.856921, 6.639956, 17.659697], [-0.703622, 4.281868, 17.659697], [0.723342, 5.983425, 18.693677], [1.429957, 8.341513, 18.693677], [-1.418514, 5.321001, 19.757704], [-0.70843, 2.962913, 19.757704], [0.722395, 9.381375, 20.803039], [1.430905, 7.023287, 20.803039], [-1.417727, 3.218918, 0.538792], [-0.709217, 0.86083, 0.538792], [0.721608, 7.279292, 1.584127], [1.431692, 4.921204, 1.584127], [-1.41678, 1.900692, 2.648154], [-0.710165, 4.25878, 2.648154], [0.716799, 5.960337, 3.682134], [-2.843743, 3.602249, 3.682134], [2.864065, 5.308874, 4.767712], [-0.710766, 2.950786, 4.767712], [-0.699333, 5.60091, 15.579038], [-1.427612, 3.242822, 15.579038], [0.703545, 8.579475, 14.423604], [1.449755, 6.221387, 14.423604], [-1.425213, 3.229747, 13.262714], [3.578513, 5.587834, 13.262714], [0.724181, 7.284273, 12.275909], [-2.851125, 4.926185, 12.275909], [2.859085, 6.626844, 11.177672], [-0.705785, 4.268756, 11.177672], [0.718963, 5.973449, 10.164159], [-2.845907, 3.615361, 10.164159], [2.864303, 5.31602, 9.065922], [-0.711003, 2.957932, 9.065922], [-3.565335, 4.65437, 8.079118], [1.438391, 7.012458, 8.079118], [-1.436577, 4.020818, 6.918227], [-0.690367, 1.66273, 6.918227], [1.440789, 6.999383, 5.762793], [0.71251, 4.641295, 5.762793]]}, "relaxed_by_dft_angstrom": {"symbols": ["Co", "Co", "Co", "Co", "Co", "Co", "Co", "Co", "Co", "Co", "Co", "Co", "Co", "Co", "Co", "Co", "Co", "Co", "Co", "Co", "Co", "Co", "Co", "Co", "Co", "Co", "Co", "Co", "Co", "Co", "Co", "Co", "Co", "Co", "Co", "Co", "Co", "Co", "Co", "Co", "Co", "Co", "Co", "Co", "Co", "Co", "Co", "Co", "Co", "Co", "Co", "Co", "Co", "Co", "Co", "Co", "Co", "Co", "Co", "Co", "Co", "Co", "Co", "Co", "Co", "Co", "Co", "Co", "Co", "Co", "Co", "Co", "Co", "Co", "Co", "Co", "Co", "Co", "Co", "Co"], "cell": [[4.280244, 4.716176, 0.0], [-4.280244, 4.716176, 0.0], [0.0, 0.786029, 21.322806]], "positions": [[0.732962, 2.529974, 16.562484], [1.420337, 4.888062, 16.562484], [-1.426936, 6.599823, 17.658093], [-0.700009, 8.957911, 17.658093], [-3.56011, 5.962594, 18.68955], [1.433165, 3.604506, 18.68955], [2.861705, 5.31477, 19.758347], [-0.708406, 7.672858, 19.758347], [0.724321, 4.660887, 20.80102], [-2.851266, 7.018975, 20.80102], [2.864443, 3.22323, 0.540811], [-0.711144, 5.581318, 0.540811], [0.721583, 2.569347, 1.583484], [-2.848528, 4.927435, 1.583484], [-1.419988, 6.637699, 2.652281], [3.573287, 4.279611, 2.652281], [0.713186, 1.284294, 3.683738], [1.440113, 3.642382, 3.683738], [-1.40716, 5.354143, 4.779347], [-0.719785, 7.712231, 4.779347], [3.563577, 5.572901, 15.574572], [-1.410278, 7.930989, 15.574572], [0.697778, 3.814383, 14.421093], [-2.824722, 6.172471, 14.421093], [-1.410593, 7.943969, 13.262418], [-0.716351, 5.585881, 13.262418], [0.733114, 2.537089, 12.284213], [1.420186, 4.895177, 12.284213], [-1.429402, 6.611504, 11.176826], [-0.697543, 8.969592, 11.176826], [0.71072, 1.272613, 10.165005], [1.442579, 3.630701, 10.165005], [-1.407008, 5.347028, 9.057618], [-0.719936, 7.705116, 9.057618], [0.729529, 4.656324, 8.079413], [1.423771, 2.298236, 8.079413], [2.8379, 4.069734, 6.920738], [-0.6846, 6.427822, 6.920738], [1.423455, 2.311216, 5.76726], [-3.5504, 4.669304, 5.76726], [0.732962, 7.24615, 16.562484], [-2.859907, 4.888062, 16.562484], [2.853308, 6.599823, 17.658093], [-0.700009, 4.241735, 17.658093], [0.720134, 5.962594, 18.68955], [1.433165, 8.320682, 18.68955], [-1.418539, 5.31477, 19.758347], [-0.708406, 2.956682, 19.758347], [0.724321, 9.377063, 20.80102], [1.428978, 7.018975, 20.80102], [-1.415801, 3.22323, 0.540811], [-0.711144, 0.865142, 0.540811], [0.721583, 7.285523, 1.583484], [1.431716, 4.927435, 1.583484], [-1.419988, 1.921523, 2.652281], [-0.706957, 4.279611, 2.652281], [0.713186, 6.00047, 3.683738], [-2.840131, 3.642382, 3.683738], [2.873084, 5.354143, 4.779347], [-0.719785, 2.996055, 4.779347], [-0.716667, 5.572901, 15.574572], [-1.410278, 3.214813, 15.574572], [0.697778, 8.530559, 14.421093], [1.455522, 6.172471, 14.421093], [-1.410593, 3.227793, 13.262418], [3.563893, 5.585881, 13.262418], [0.733114, 7.253265, 12.284213], [-2.860058, 4.895177, 12.284213], [2.850842, 6.611504, 11.176826], [-0.697543, 4.253416, 11.176826], [0.71072, 5.988789, 10.165005], [-2.837665, 3.630701, 10.165005], [2.873236, 5.347028, 9.057618], [-0.719936, 2.98894, 9.057618], [-3.550715, 4.656324, 8.079413], [1.423771, 7.014412, 8.079413], [-1.442344, 4.069734, 6.920738], [-0.6846, 1.711646, 6.920738], [1.423455, 7.027392, 5.76726], [0.729844, 4.669304, 5.76726]]}}, {"cell": "(11-22) twin boundary with one Sn", "site": "in place of one Co, 0.0 Å from site 3, with like sites only 2.48 Å apart, 12 neighbours at 2.58–2.65 Å and the next at 3.42", "energy_from_the_grain_eV": -0.415, "dft_version": "0.2.0", "k_mesh": [5, 5, 2], "energy_eV": -411425.87081800675, "stress_GPa": [[-1.1516, -0.1958, -0.0137], [-0.1958, -1.7854, -0.0614], [-0.0137, -0.0614, -2.3146]], "total_site_moment_bohr_magnetons": 149.3, "start_made_by": "relaxation in the learned potential PET-OMat", "start_angstrom": {"symbols": ["Co", "Co", "Co", "Co", "Co", "Co", "Co", "Co", "Co", "Co", "Co", "Co", "Co", "Co", "Co", "Co", "Co", "Co", "Co", "Co", "Co", "Co", "Co", "Co", "Co", "Co", "Co", "Co", "Co", "Co", "Co", "Co", "Co", "Co", "Co", "Co", "Co", "Co", "Co", "Co", "Co", "Co", "Co", "Co", "Co", "Co", "Co", "Co", "Co", "Co", "Co", "Co", "Co", "Co", "Co", "Co", "Co", "Co", "Co", "Co", "Co", "Co", "Co", "Sn", "Co", "Co", "Co", "Co", "Co", "Co", "Co", "Co", "Co", "Co", "Co", "Co", "Co", "Co", "Co", "Co"], "cell": [[4.280244, 4.716176, 0.0], [-4.280244, 4.716176, 0.0], [0.0, 0.786029, 21.322806]], "positions": [[0.754528, 2.532104, 16.605942], [1.429331, 4.849959, 16.666352], [-1.422863, 6.601726, 17.697593], [-0.70141, 8.959697, 17.704058], [-3.560113, 5.965174, 18.727292], [1.436564, 3.602894, 18.733779], [2.861484, 5.318934, 19.791373], [-0.704888, 7.675335, 19.792055], [0.723275, 4.660042, 20.829803], [-2.848232, 7.01679, 20.832439], [2.863498, 3.223381, 0.562074], [-0.708028, 5.581705, 0.563119], [0.720216, 2.569805, 1.600111], [-2.845735, 4.927728, 1.599459], [-1.421196, 6.637531, 2.662997], [3.575522, 4.279744, 2.662195], [0.711692, 1.283083, 3.688347], [1.443106, 3.642045, 3.687838], [-1.407511, 5.353883, 4.778997], [-0.717499, 7.712673, 4.778066], [3.655549, 5.555299, 15.633944], [-1.395569, 7.937825, 15.590655], [0.64392, 3.681449, 14.425923], [-2.804574, 6.174162, 14.424815], [-1.397079, 7.958747, 13.257151], [-0.780065, 5.573649, 13.224246], [0.753802, 2.545904, 12.250986], [1.429561, 4.862907, 12.190107], [-1.425833, 6.621046, 11.148216], [-0.698303, 8.978309, 11.141583], [0.71006, 1.282078, 10.1385], [1.445584, 3.635096, 10.130498], [-1.405305, 5.358846, 9.035099], [-0.717233, 7.714919, 9.034395], [0.72873, 4.66193, 8.061178], [1.425345, 2.302735, 8.057968], [2.836708, 4.072844, 6.909606], [-0.681932, 6.431039, 6.907934], [1.425914, 2.309075, 5.75819], [-3.550673, 4.666568, 5.760487], [0.709831, 7.288856, 16.656218], [-2.84658, 4.890645, 16.610168], [2.860095, 6.599742, 17.686387], [-0.690553, 4.239273, 17.708074], [0.723542, 5.968154, 18.733748], [1.439693, 8.324123, 18.73514], [-1.417133, 5.319648, 19.791264], [-0.707348, 2.955371, 19.789931], [0.723454, 9.378352, 20.82938], [1.43145, 7.019682, 20.832004], [-1.416627, 3.223649, 0.562177], [-0.708517, 0.865759, 0.562989], [0.720164, 7.28614, 1.600272], [1.434705, 4.927313, 1.599583], [-1.421282, 1.921402, 2.662989], [-0.704665, 4.279685, 2.662485], [0.711693, 5.99927, 3.68774], [-2.837363, 3.642368, 3.687658], [2.873193, 5.353428, 4.778993], [-0.717481, 2.99686, 4.778227], [-0.783451, 5.551769, 15.621862], [-1.378168, 3.2522, 15.636719], [0.729632, 8.614524, 14.425238], [1.47023, 6.117846, 14.426648], [-1.380281, 3.274899, 13.209931], [3.655926, 5.577244, 13.213752], [0.709532, 7.302262, 12.200748], [-2.846719, 4.904203, 12.245546], [2.85641, 6.618713, 11.160707], [-0.688342, 4.258063, 11.137115], [0.714175, 6.000858, 10.131378], [-2.831182, 3.64062, 10.128647], [2.872522, 5.358326, 9.035513], [-0.719691, 2.994179, 9.036283], [-3.551348, 4.665848, 8.062048], [1.423596, 7.021888, 8.057144], [-1.443666, 4.07318, 6.90978], [-0.682556, 1.714764, 6.908249], [1.426456, 7.025036, 5.756872], [0.729359, 4.667482, 5.760044]]}, "relaxed_by_dft_angstrom": {"symbols": ["Co", "Co", "Co", "Co", "Co", "Co", "Co", "Co", "Co", "Co", "Co", "Co", "Co", "Co", "Co", "Co", "Co", "Co", "Co", "Co", "Co", "Co", "Co", "Co", "Co", "Co", "Co", "Co", "Co", "Co", "Co", "Co", "Co", "Co", "Co", "Co", "Co", "Co", "Co", "Co", "Co", "Co", "Co", "Co", "Co", "Co", "Co", "Co", "Co", "Co", "Co", "Co", "Co", "Co", "Co", "Co", "Co", "Co", "Co", "Co", "Co", "Co", "Co", "Sn", "Co", "Co", "Co", "Co", "Co", "Co", "Co", "Co", "Co", "Co", "Co", "Co", "Co", "Co", "Co", "Co"], "cell": [[4.280244, 4.716176, 0.0], [-4.280244, 4.716176, 0.0], [0.0, 0.786029, 21.322806]], "positions": [[0.752861, 2.531386, 16.623582], [1.433302, 4.844356, 16.670063], [-1.418294, 6.597307, 17.70348], [-0.7033, 8.951277, 17.71027], [-3.560619, 5.962448, 18.731499], [1.438977, 3.59327, 18.745405], [2.860835, 5.314983, 19.800076], [-0.706475, 7.663881, 19.796374], [0.721275, 4.658017, 20.834114], [-2.849405, 7.010238, 20.836875], [2.859528, 3.222488, 0.565721], [-0.707434, 5.58231, 0.568653], [0.71635, 2.571309, 1.60183], [-2.844961, 4.928608, 1.602059], [-1.426263, 6.638506, 2.663663], [3.577057, 4.27926, 2.661891], [0.706859, 1.290958, 3.688161], [1.443101, 3.649672, 3.688151], [-1.411475, 5.362393, 4.779155], [-0.719444, 7.720336, 4.778175], [3.667144, 5.552009, 15.63122], [-1.386682, 7.937591, 15.594984], [0.656473, 3.648328, 14.430687], [-2.773618, 6.174158, 14.428244], [-1.389981, 7.973107, 13.253526], [-0.7574, 5.564483, 13.21499], [0.753857, 2.554438, 12.236691], [1.432211, 4.867938, 12.186328], [-1.422243, 6.621154, 11.139637], [-0.701015, 8.973289, 11.134663], [0.709334, 1.283774, 10.136325], [1.44742, 3.630978, 10.118001], [-1.40422, 5.356119, 9.025626], [-0.723839, 7.707738, 9.02523], [0.727825, 4.653567, 8.055789], [1.422873, 2.288597, 8.054697], [2.8325, 4.078574, 6.903617], [-0.682191, 6.439373, 6.901676], [1.422892, 2.319402, 5.752364], [-3.553709, 4.675347, 5.756805], [0.705336, 7.300182, 16.679762], [-2.851549, 4.89621, 16.627049], [2.856709, 6.597842, 17.698254], [-0.699393, 4.224558, 17.718853], [0.722712, 5.956055, 18.741568], [1.436067, 8.31112, 18.742015], [-1.418482, 5.316197, 19.798564], [-0.706759, 2.947198, 19.797556], [0.719122, 9.377348, 20.836029], [1.431101, 7.014765, 20.836316], [-1.419728, 3.224579, 0.565563], [-0.709221, 0.863462, 0.567621], [0.71705, 7.289567, 1.601619], [1.434474, 4.927821, 1.599462], [-1.426839, 1.922487, 2.662967], [-0.703564, 4.278671, 2.662498], [0.707069, 6.007031, 3.687354], [-2.837766, 3.649761, 3.688915], [2.870707, 5.361252, 4.777826], [-0.719871, 3.005017, 4.77918], [-0.760072, 5.527346, 15.625743], [-1.390873, 3.250303, 15.631255], [0.77146, 8.639083, 14.426993], [1.458558, 6.136578, 14.428418], [-1.390737, 3.283469, 13.223574], [3.669471, 5.58243, 13.218259], [0.703993, 7.324251, 12.181379], [-2.850636, 4.91668, 12.230619], [2.852616, 6.620139, 11.149964], [-0.696469, 4.244913, 11.126317], [0.71218, 5.993337, 10.123399], [-2.835506, 3.632611, 10.121189], [2.871116, 5.358422, 9.025401], [-0.719459, 2.990288, 9.024741], [-3.557476, 4.660954, 8.060383], [1.421603, 7.015065, 8.055242], [-1.448524, 4.081124, 6.905746], [-0.685661, 1.720415, 6.902927], [1.424807, 7.032932, 5.751576], [0.725382, 4.677857, 5.752627]]}}, {"cell": "(11-22) twin boundary with one Sn", "site": "in place of one Co, 0.1 Å from site 1, with like sites only 2.31 Å apart, 11 neighbours at 2.47–2.65 Å and the next at 3.25", "energy_from_the_grain_eV": -0.262, "dft_version": "0.2.0", "k_mesh": [5, 5, 2], "energy_eV": -411425.7027935941, "stress_GPa": [[-1.2319, 0.1326, -0.0117], [0.1326, -1.8112, 0.2617], [-0.0117, 0.2617, -2.6362]], "total_site_moment_bohr_magnetons": 149.46, "start_made_by": "relaxation in the learned potential PET-OMat", "start_angstrom": {"symbols": ["Co", "Co", "Co", "Co", "Co", "Co", "Co", "Co", "Co", "Co", "Co", "Co", "Co", "Co", "Co", "Co", "Co", "Co", "Co", "Co", "Co", "Co", "Co", "Co", "Co", "Co", "Co", "Co", "Co", "Co", "Co", "Co", "Co", "Co", "Co", "Co", "Co", "Co", "Co", "Co", "Co", "Co", "Co", "Co", "Co", "Co", "Co", "Co", "Co", "Co", "Co", "Co", "Co", "Co", "Co", "Co", "Co", "Co", "Co", "Co", "Co", "Co", "Co", "Co", "Co", "Co", "Co", "Co", "Co", "Co", "Co", "Co", "Co", "Co", "Co", "Sn", "Co", "Co", "Co", "Co"], "cell": [[4.280244, 4.716176, 0.0], [-4.280244, 4.716176, 0.0], [0.0, 0.786029, 21.322806]], "positions": [[0.730172, 2.54198, 16.582402], [1.420018, 4.90096, 16.580849], [-1.429829, 6.615218, 17.670061], [-0.697941, 8.974496, 17.668683], [-3.561813, 5.978657, 18.69548], [1.436454, 3.621198, 18.693661], [2.861311, 5.331325, 19.758033], [-0.703483, 7.690722, 19.755601], [0.724576, 4.677505, 20.79236], [-2.845314, 7.039595, 20.791634], [2.868137, 3.240885, 0.525755], [-0.703023, 5.600537, 0.52478], [0.725637, 2.590396, 1.566904], [-2.840689, 4.95598, 1.55683], [-1.41458, 6.662328, 2.624846], [3.583709, 4.303498, 2.6236], [0.726719, 1.30927, 3.665377], [1.454609, 3.668492, 3.658185], [-1.3984, 5.376896, 4.733422], [-0.707147, 7.735146, 4.749694], [3.56466, 5.590926, 15.600378], [-1.416551, 7.948104, 15.600472], [0.691973, 3.805357, 14.454094], [-2.829139, 6.167086, 14.455889], [-1.412649, 7.904049, 13.299744], [-0.722399, 5.551641, 13.299657], [0.725626, 2.504383, 12.326972], [1.417679, 4.860981, 12.336113], [-1.42923, 6.574794, 11.220903], [-0.696114, 8.941587, 11.238167], [0.722728, 1.248012, 10.217528], [1.443779, 3.596415, 10.217432], [-1.389673, 5.303717, 9.083023], [-0.783262, 7.696225, 9.132005], [0.709666, 4.512525, 8.083783], [1.461035, 2.271641, 8.104877], [2.860079, 4.078252, 6.919838], [-0.762187, 6.399761, 6.859699], [1.435255, 2.354579, 5.752164], [-3.523124, 4.693136, 5.74848], [0.729532, 7.25858, 16.581996], [-2.860003, 4.900481, 16.580825], [2.849936, 6.615432, 17.670289], [-0.697732, 4.257901, 17.667926], [0.71857, 5.977781, 18.695288], [1.436098, 8.337541, 18.693686], [-1.419037, 5.331785, 19.757513], [-0.704133, 2.974621, 19.755555], [0.725403, 9.396488, 20.792038], [1.434833, 7.037829, 20.789633], [-1.414035, 3.241598, 0.526867], [-0.703831, 0.887293, 0.525514], [0.727067, 7.306057, 1.556557], [1.44383, 4.944796, 1.553759], [-1.412561, 1.937527, 2.631952], [-0.698451, 4.297233, 2.617357], [0.714858, 6.007365, 3.623922], [-2.83277, 3.676574, 3.631588], [2.904062, 5.359073, 4.752175], [-0.693899, 3.032106, 4.737033], [-0.71686, 5.591039, 15.59901], [-1.417204, 3.230563, 15.599642], [0.692606, 8.523686, 14.451839], [1.450569, 6.16477, 14.453844], [-1.413453, 3.190235, 13.298793], [3.554668, 5.555811, 13.301195], [0.729956, 7.221457, 12.33032], [-2.863679, 4.866568, 12.330605], [2.845047, 6.577627, 11.217028], [-0.709744, 4.215611, 11.227279], [0.693227, 5.906631, 10.261781], [-2.841654, 3.64637, 10.252882], [2.906873, 5.252907, 9.132331], [-0.654348, 2.94843, 9.135362], [-3.560841, 4.755728, 8.083965], [1.395409, 6.985182, 8.035491], [-1.408967, 4.111336, 6.860446], [-0.601884, 1.737925, 6.850888], [1.446053, 7.046043, 5.581668], [0.752246, 4.70804, 5.749785]]}, "relaxed_by_dft_angstrom": {"symbols": ["Co", "Co", "Co", "Co", "Co", "Co", "Co", "Co", "Co", "Co", "Co", "Co", "Co", "Co", "Co", "Co", "Co", "Co", "Co", "Co", "Co", "Co", "Co", "Co", "Co", "Co", "Co", "Co", "Co", "Co", "Co", "Co", "Co", "Co", "Co", "Co", "Co", "Co", "Co", "Co", "Co", "Co", "Co", "Co", "Co", "Co", "Co", "Co", "Co", "Co", "Co", "Co", "Co", "Co", "Co", "Co", "Co", "Co", "Co", "Co", "Co", "Co", "Co", "Co", "Co", "Co", "Co", "Co", "Co", "Co", "Co", "Co", "Co", "Co", "Co", "Sn", "Co", "Co", "Co", "Co"], "cell": [[4.280244, 4.716176, 0.0], [-4.280244, 4.716176, 0.0], [0.0, 0.786029, 21.322806]], "positions": [[0.725947, 2.532997, 16.583934], [1.415668, 4.89227, 16.580627], [-1.4375, 6.607762, 17.667998], [-0.696933, 8.9695, 17.671928], [-3.571102, 5.983367, 18.697753], [1.438964, 3.624668, 18.694124], [2.852113, 5.334533, 19.760426], [-0.705546, 7.690295, 19.755279], [0.712505, 4.67768, 20.787727], [-2.847267, 7.04359, 20.789256], [2.85813, 3.253853, 0.521215], [-0.704575, 5.613176, 0.52424], [0.714983, 2.609937, 1.567755], [-2.8474, 4.975541, 1.551914], [-1.425048, 6.679805, 2.612637], [3.574665, 4.319291, 2.613581], [0.71906, 1.333702, 3.666395], [1.451452, 3.694117, 3.654911], [-1.413596, 5.399817, 4.709767], [-0.714768, 7.753062, 4.741137], [3.562591, 5.587673, 15.604989], [-1.419119, 7.950944, 15.610926], [0.689619, 3.790929, 14.462073], [-2.825972, 6.15672, 14.459503], [-1.408824, 7.883828, 13.31083], [-0.713525, 5.563333, 13.294972], [0.738182, 2.496133, 12.332774], [1.419812, 4.86018, 12.342613], [-1.412959, 6.574432, 11.218544], [-0.697015, 8.942439, 11.254195], [0.742638, 1.207262, 10.239606], [1.437741, 3.572632, 10.231582], [-1.36081, 5.259844, 9.111687], [-0.761849, 7.681858, 9.128549], [0.717155, 4.454964, 8.054945], [1.510491, 2.239461, 8.126149], [2.890456, 4.088469, 6.902088], [-0.787112, 6.387571, 6.848521], [1.427742, 2.408363, 5.768098], [-3.524765, 4.715405, 5.739458], [0.724315, 7.248826, 16.581531], [-2.863385, 4.89201, 16.580343], [2.841674, 6.607405, 17.670753], [-0.697144, 4.252725, 17.670885], [0.708283, 5.981534, 18.696669], [1.437219, 8.341233, 18.695864], [-1.428114, 5.335717, 19.758174], [-0.70528, 2.974302, 19.753974], [0.714753, 9.401016, 20.790158], [1.431728, 7.039126, 20.785227], [-1.426636, 3.249437, 0.519807], [-0.707446, 0.905086, 0.524415], [0.719701, 7.321899, 1.55286], [1.440935, 4.956272, 1.54513], [-1.424489, 1.952364, 2.635552], [-0.706289, 4.305281, 2.601369], [0.705606, 6.022522, 3.61795], [-2.847233, 3.708411, 3.624552], [2.897527, 5.379058, 4.758183], [-0.696402, 3.063147, 4.711251], [-0.717909, 5.584751, 15.60021], [-1.421247, 3.230436, 15.613583], [0.688333, 8.507687, 14.45721], [1.456964, 6.153698, 14.456654], [-1.403804, 3.178764, 13.317009], [3.565578, 5.550611, 13.299904], [0.748397, 7.223675, 12.33363], [-2.847846, 4.863016, 12.341241], [2.859899, 6.56643, 11.228584], [-0.706143, 4.211261, 11.237416], [0.718191, 5.867773, 10.279384], [-2.839954, 3.627498, 10.231514], [2.894545, 5.20632, 9.153141], [-0.642025, 2.90252, 9.148579], [-3.561841, 4.754941, 8.085438], [1.41035, 6.947405, 8.021067], [-1.425559, 4.12322, 6.850755], [-0.585264, 1.767659, 6.855615], [1.443002, 7.077634, 5.550981], [0.745812, 4.738206, 5.733735]]}}, {"cell": "(11-22) twin boundary with one Sn", "site": "in place of one Co, 0.0 Å from site 2, with like sites only 2.46 Å apart, 12 neighbours at 2.54–2.63 Å and the next at 3.44", "energy_from_the_grain_eV": -0.071, "dft_version": "0.2.0", "k_mesh": [5, 5, 2], "energy_eV": -411425.516739965, "stress_GPa": [[-1.1035, -0.0066, 0.0042], [-0.0066, -1.9565, -0.2562], [0.0042, -0.2562, -2.5449]], "total_site_moment_bohr_magnetons": 149.32, "start_made_by": "relaxation in the learned potential PET-OMat", "start_angstrom": {"symbols": ["Co", "Co", "Co", "Co", "Co", "Co", "Co", "Co", "Co", "Co", "Co", "Co", "Co", "Co", "Co", "Co", "Co", "Co", "Co", "Co", "Co", "Co", "Co", "Co", "Co", "Co", "Co", "Co", "Co", "Co", "Co", "Co", "Co", "Co", "Co", "Co", "Co", "Co", "Co", "Co", "Co", "Co", "Co", "Co", "Co", "Co", "Co", "Co", "Co", "Co", "Co", "Co", "Co", "Co", "Co", "Co", "Co", "Co", "Co", "Co", "Co", "Co", "Co", "Co", "Co", "Co", "Co", "Co", "Co", "Co", "Co", "Co", "Sn", "Co", "Co", "Co", "Co", "Co", "Co", "Co"], "cell": [[4.280244, 4.716176, 0.0], [-4.280244, 4.716176, 0.0], [0.0, 0.786029, 21.322806]], "positions": [[0.73626, 2.516878, 16.586431], [1.425509, 4.877591, 16.585555], [-1.422223, 6.580366, 17.677777], [-0.692673, 8.94075, 17.678896], [-3.555383, 5.944861, 18.70156], [1.441548, 3.587283, 18.700006], [2.866944, 5.294973, 19.765608], [-0.699346, 7.65371, 19.763598], [0.730307, 4.639767, 20.800417], [-2.84114, 6.999071, 20.799574], [2.87182, 3.20131, 0.533735], [-0.700511, 5.55975, 0.531872], [0.729582, 2.547254, 1.570583], [-2.838033, 4.905039, 1.569271], [-1.412122, 6.612559, 2.630496], [3.585084, 4.256378, 2.631148], [0.722591, 1.258149, 3.66068], [1.454593, 3.614411, 3.661094], [-1.395947, 5.33227, 4.74614], [-0.705716, 7.684848, 4.739959], [3.566064, 5.554001, 15.610176], [-1.406257, 7.9135, 15.612468], [0.703032, 3.828535, 14.458005], [-2.823218, 6.178726, 14.45839], [-1.416018, 7.972956, 13.314809], [-0.706638, 5.628067, 13.295756], [0.728925, 2.573207, 12.340484], [1.419089, 4.929064, 12.317919], [-1.43626, 6.653394, 11.218462], [-0.68173, 8.96345, 11.285444], [0.765675, 1.325166, 10.226756], [1.387024, 3.619715, 10.235166], [-1.422502, 5.395957, 9.081131], [-0.709645, 7.657965, 9.077882], [0.638992, 4.690608, 8.030241], [1.414724, 2.38394, 8.079538], [2.868475, 4.027231, 6.817745], [-0.711014, 6.423573, 6.895152], [1.438164, 2.278921, 5.738006], [-3.539232, 4.629456, 5.719652], [0.735158, 7.23204, 16.585246], [-2.852569, 4.874262, 16.585434], [2.857278, 6.581818, 17.680294], [-0.69265, 4.224818, 17.675652], [0.724454, 5.944624, 18.702011], [1.441401, 8.303346, 18.700178], [-1.413399, 5.294695, 19.764413], [-0.699022, 2.93812, 19.763644], [0.73054, 9.356073, 20.80035], [1.438976, 6.998878, 20.799345], [-1.409502, 3.20099, 0.533669], [-0.699784, 0.844336, 0.532193], [0.72854, 7.261033, 1.570182], [1.444745, 4.904376, 1.568046], [-1.410817, 1.89744, 2.630208], [-0.694047, 4.259226, 2.626238], [0.722811, 5.968323, 3.65704], [-2.826209, 3.61388, 3.65583], [2.88318, 5.333326, 4.744661], [-0.71084, 2.980705, 4.737247], [-0.716623, 5.55474, 15.599374], [-1.404507, 3.191976, 15.609912], [0.697588, 8.539794, 14.457824], [1.460854, 6.182279, 14.453812], [-1.409352, 3.281917, 13.308986], [3.566048, 5.622766, 13.309999], [0.740015, 7.288675, 12.33102], [-2.859404, 4.928537, 12.326246], [2.849164, 6.695736, 11.280156], [-0.712582, 4.30059, 11.216165], [0.652431, 6.048731, 10.222779], [-2.852945, 3.676328, 10.188799], [2.866628, 5.386833, 9.037024], [-0.729841, 3.118364, 9.061616], [-3.44247, 4.738146, 8.016035], [1.334453, 7.162777, 8.011453], [-1.433713, 4.073847, 6.889587], [-0.630744, 1.769752, 6.812288], [1.431925, 6.986766, 5.731731], [0.739088, 4.636782, 5.740729]]}, "relaxed_by_dft_angstrom": {"symbols": ["Co", "Co", "Co", "Co", "Co", "Co", "Co", "Co", "Co", "Co", "Co", "Co", "Co", "Co", "Co", "Co", "Co", "Co", "Co", "Co", "Co", "Co", "Co", "Co", "Co", "Co", "Co", "Co", "Co", "Co", "Co", "Co", "Co", "Co", "Co", "Co", "Co", "Co", "Co", "Co", "Co", "Co", "Co", "Co", "Co", "Co", "Co", "Co", "Co", "Co", "Co", "Co", "Co", "Co", "Co", "Co", "Co", "Co", "Co", "Co", "Co", "Co", "Co", "Co", "Co", "Co", "Co", "Co", "Co", "Co", "Co", "Co", "Sn", "Co", "Co", "Co", "Co", "Co", "Co", "Co"], "cell": [[4.280244, 4.716176, 0.0], [-4.280244, 4.716176, 0.0], [0.0, 0.786029, 21.322806]], "positions": [[0.737205, 2.504263, 16.586899], [1.428657, 4.865891, 16.586974], [-1.423703, 6.570818, 17.678456], [-0.688822, 8.931982, 17.679814], [-3.557307, 5.94212, 18.703171], [1.445368, 3.583745, 18.701659], [2.864924, 5.290041, 19.764753], [-0.696619, 7.648605, 19.762798], [0.727692, 4.636208, 20.796179], [-2.839114, 6.996357, 20.797314], [2.868999, 3.201938, 0.529506], [-0.698035, 5.560924, 0.526852], [0.726059, 2.551096, 1.565695], [-2.838338, 4.910536, 1.564084], [-1.414666, 6.614198, 2.620594], [3.587889, 4.255572, 2.622783], [0.723941, 1.265401, 3.657789], [1.455992, 3.618383, 3.651474], [-1.399914, 5.337893, 4.741669], [-0.706302, 7.68617, 4.731635], [3.567064, 5.537061, 15.615152], [-1.401408, 7.894537, 15.62049], [0.705549, 3.82235, 14.471013], [-2.818705, 6.170704, 14.474359], [-1.412769, 7.99385, 13.320262], [-0.705935, 5.634709, 13.306215], [0.742823, 2.592299, 12.356623], [1.415315, 4.940685, 12.326965], [-1.430186, 6.647034, 11.242839], [-0.693723, 8.965475, 11.28489], [0.77172, 1.33345, 10.235901], [1.38733, 3.612266, 10.249799], [-1.422354, 5.4034, 9.086353], [-0.72506, 7.654522, 9.10035], [0.641363, 4.705211, 8.022536], [1.400745, 2.398449, 8.089421], [2.8893, 4.019202, 6.824525], [-0.72073, 6.409486, 6.893226], [1.433658, 2.284258, 5.737712], [-3.532274, 4.616839, 5.710933], [0.735841, 7.220011, 16.587091], [-2.850888, 4.86161, 16.589604], [2.855983, 6.573028, 17.679649], [-0.688178, 4.215654, 17.677361], [0.722468, 5.941159, 18.703608], [1.44519, 8.299173, 18.701988], [-1.415819, 5.289857, 19.764296], [-0.696069, 2.933107, 19.76316], [0.728383, 9.353667, 20.797175], [1.441538, 6.995819, 20.794934], [-1.412767, 3.203166, 0.530535], [-0.698542, 0.845914, 0.528642], [0.726506, 7.263464, 1.560519], [1.445715, 4.905871, 1.558982], [-1.414012, 1.894417, 2.625923], [-0.69422, 4.25956, 2.61791], [0.720874, 5.966443, 3.64105], [-2.83107, 3.614528, 3.63986], [2.885352, 5.33762, 4.738725], [-0.717795, 2.9844, 4.721419], [-0.712955, 5.535123, 15.607852], [-1.404409, 3.175351, 15.617175], [0.701535, 8.53658, 14.466335], [1.465284, 6.177346, 14.461578], [-1.407305, 3.297522, 13.316123], [3.571725, 5.635488, 13.314998], [0.730357, 7.307475, 12.333098], [-2.855924, 4.935284, 12.334859], [2.855926, 6.70234, 11.293524], [-0.712607, 4.305196, 11.219798], [0.648917, 6.058948, 10.214281], [-2.854482, 3.670973, 10.203212], [2.859767, 5.391188, 9.0504], [-0.735619, 3.120191, 9.053117], [-3.449159, 4.747657, 8.01773], [1.335911, 7.201196, 7.984104], [-1.421767, 4.081138, 6.876581], [-0.636754, 1.783093, 6.802525], [1.418879, 6.972353, 5.708485], [0.741613, 4.631458, 5.727126]]}}, {"cell": "clean (10-13) twin boundary", "dft_version": "0.2.0", "k_mesh": [5, 4, 2], "energy_eV": -492624.10364061885, "stress_GPa": [[1.2645, -0.041, 0.0491], [-0.041, -0.2056, 0.6245], [0.0491, 0.6245, -1.3736]], "total_site_moment_bohr_magnetons": 182.85, "start_made_by": "relaxation in the learned potential PET-OMat", "start_angstrom": {"symbols": ["Co", "Co", "Co", "Co", "Co", "Co", "Co", "Co", "Co", "Co", "Co", "Co", "Co", "Co", "Co", "Co", "Co", "Co", "Co", "Co", "Co", "Co", "Co", "Co", "Co", "Co", "Co", "Co", "Co", "Co", "Co", "Co", "Co", "Co", "Co", "Co", "Co", "Co", "Co", "Co", "Co", "Co", "Co", "Co", "Co", "Co", "Co", "Co", "Co", "Co", "Co", "Co", "Co", "Co", "Co", "Co", "Co", "Co", "Co", "Co", "Co", "Co", "Co", "Co", "Co", "Co", "Co", "Co", "Co", "Co", "Co", "Co", "Co", "Co", "Co", "Co", "Co", "Co", "Co", "Co", "Co", "Co", "Co", "Co", "Co", "Co", "Co", "Co", "Co", "Co", "Co", "Co", "Co", "Co", "Co", "Co"], "cell": [[7.4136, -0.0, -0.0], [-1.2356, 7.573413, -0.0], [-1.215007, 3.408036, 18.323157]], "positions": [[-0.071308, 6.622977, 14.481164], [2.400143, 10.134631, 14.23582], [1.165683, 8.470798, 15.61734], [-0.070311, 4.372035, 15.399248], [2.402095, 10.296046, 16.721732], [1.16606, 6.199172, 16.549107], [-0.068477, 4.54036, 17.865821], [-0.068237, 8.03134, 17.679883], [2.383431, 2.960263, 0.669732], [2.383671, 6.451243, 0.483794], [1.149134, 4.792431, 1.800508], [-0.086902, 0.695556, 1.627882], [2.385504, 6.619567, 2.950367], [1.149511, 2.520805, 2.732275], [-0.084949, 0.856972, 4.113794], [2.386501, 4.368625, 3.86845], [3.635179, 8.303129, 13.210129], [1.162331, 4.779273, 13.293184], [-0.075213, 2.949952, 12.064503], [-0.074289, 6.498415, 12.054003], [1.15883, 4.775444, 10.830948], [1.159183, 8.288173, 10.879035], [2.392717, 6.615387, 9.615849], [1.15929, 2.550564, 9.904503], [1.155904, 8.441039, 8.445111], [-0.077523, 4.376215, 8.733765], [1.156011, 2.70343, 7.470579], [1.156364, 6.216159, 7.518666], [2.389483, 4.493188, 6.295611], [2.390407, 8.041651, 6.285111], [1.152863, 6.21233, 5.05643], [1.151215, 2.688474, 5.139485], [2.399892, 6.622977, 14.481164], [4.871343, 10.134631, 14.23582], [3.636883, 8.470798, 15.61734], [2.400889, 4.372035, 15.399248], [4.873295, 10.296046, 16.721732], [3.63726, 6.199172, 16.549107], [2.402723, 4.54036, 17.865821], [2.402963, 8.03134, 17.679883], [4.854631, 2.960263, 0.669732], [4.854871, 6.451243, 0.483794], [3.620334, 4.792431, 1.800508], [2.384298, 0.695556, 1.627882], [4.856704, 6.619567, 2.950367], [3.620711, 2.520805, 2.732275], [2.386251, 0.856972, 4.113794], [4.857701, 4.368625, 3.86845], [-1.307221, 8.303129, 13.210129], [3.633531, 4.779273, 13.293184], [2.395987, 2.949952, 12.064503], [2.396911, 6.498415, 12.054003], [3.63003, 4.775444, 10.830948], [3.630383, 8.288173, 10.879035], [4.863917, 6.615387, 9.615849], [3.63049, 2.550564, 9.904503], [3.627104, 8.441039, 8.445111], [2.393677, 4.376215, 8.733765], [3.627211, 2.70343, 7.470579], [3.627564, 6.216159, 7.518666], [4.860683, 4.493188, 6.295611], [4.861607, 8.041651, 6.285111], [3.624063, 6.21233, 5.05643], [3.622415, 2.688474, 5.139485], [4.871092, 6.622977, 14.481164], [-0.071057, 10.134631, 14.23582], [-1.305517, 8.470798, 15.61734], [4.872089, 4.372035, 15.399248], [-0.069105, 10.296046, 16.721732], [-1.30514, 6.199172, 16.549107], [4.873923, 4.54036, 17.865821], [4.874163, 8.03134, 17.679883], [-0.087769, 2.960263, 0.669732], [-0.087529, 6.451243, 0.483794], [6.091534, 4.792431, 1.800508], [4.855498, 0.695556, 1.627882], [-0.085696, 6.619567, 2.950367], [6.091911, 2.520805, 2.732275], [4.857451, 0.856972, 4.113794], [-0.084699, 4.368625, 3.86845], [1.163979, 8.303129, 13.210129], [6.104731, 4.779273, 13.293184], [4.867187, 2.949952, 12.064503], [4.868111, 6.498415, 12.054003], [6.10123, 4.775444, 10.830948], [-1.312017, 8.288173, 10.879035], [-0.078483, 6.615387, 9.615849], [6.10169, 2.550564, 9.904503], [-1.315296, 8.441039, 8.445111], [4.864877, 4.376215, 8.733765], [6.098411, 2.70343, 7.470579], [6.098764, 6.216159, 7.518666], [-0.081717, 4.493188, 6.295611], [-0.080793, 8.041651, 6.285111], [6.095263, 6.21233, 5.05643], [6.093615, 2.688474, 5.139485]]}, "relaxed_by_dft_angstrom": {"symbols": ["Co", "Co", "Co", "Co", "Co", "Co", "Co", "Co", "Co", "Co", "Co", "Co", "Co", "Co", "Co", "Co", "Co", "Co", "Co", "Co", "Co", "Co", "Co", "Co", "Co", "Co", "Co", "Co", "Co", "Co", "Co", "Co", "Co", "Co", "Co", "Co", "Co", "Co", "Co", "Co", "Co", "Co", "Co", "Co", "Co", "Co", "Co", "Co", "Co", "Co", "Co", "Co", "Co", "Co", "Co", "Co", "Co", "Co", "Co", "Co", "Co", "Co", "Co", "Co", "Co", "Co", "Co", "Co", "Co", "Co", "Co", "Co", "Co", "Co", "Co", "Co", "Co", "Co", "Co", "Co", "Co", "Co", "Co", "Co", "Co", "Co", "Co", "Co", "Co", "Co", "Co", "Co", "Co", "Co", "Co", "Co"], "cell": [[7.4136, 0.0, 0.0], [-1.2356, 7.573413, 0.0], [-1.215007, 3.408036, 18.323157]], "positions": [[-0.06932, 6.64885, 14.47396], [2.400984, 10.188951, 14.239893], [1.166637, 8.493924, 15.610114], [-0.069882, 4.396785, 15.414468], [2.402877, 10.306472, 16.720107], [1.166482, 6.215333, 16.553379], [-0.067511, 4.54457, 17.866509], [-0.068581, 8.035026, 17.674411], [2.383775, 2.956576, 0.675203], [2.382705, 6.447033, 0.483105], [1.148712, 4.776269, 1.796236], [-0.087683, 0.68513, 1.629508], [2.385076, 6.594818, 2.935146], [1.148557, 2.497679, 2.739501], [-0.08579, 0.802652, 4.109722], [2.384514, 4.342753, 3.875654], [3.637808, 8.35349, 13.205769], [1.164238, 4.825351, 13.292336], [-0.073833, 2.960245, 12.063854], [-0.073758, 6.544958, 12.053278], [1.159217, 4.806254, 10.841246], [1.15712, 8.32475, 10.874947], [2.392562, 6.612077, 9.636264], [1.158405, 2.586865, 9.895426], [1.156789, 8.404738, 8.454189], [-0.077368, 4.379525, 8.713351], [1.158074, 2.666853, 7.474667], [1.155977, 6.185349, 7.508368], [2.388952, 4.446644, 6.296336], [2.389027, 8.031358, 6.285761], [1.150956, 6.166251, 5.057279], [1.148586, 2.638112, 5.143846], [2.40188, 6.64885, 14.47396], [4.872184, 10.188951, 14.239893], [3.637837, 8.493924, 15.610114], [2.401318, 4.396785, 15.414468], [4.874077, 10.306472, 16.720107], [3.637682, 6.215333, 16.553379], [2.403689, 4.54457, 17.866509], [2.402619, 8.035026, 17.674411], [4.854975, 2.956576, 0.675203], [4.853905, 6.447033, 0.483105], [3.619912, 4.776269, 1.796236], [2.383517, 0.68513, 1.629508], [4.856276, 6.594818, 2.935146], [3.619757, 2.497679, 2.739501], [2.38541, 0.802652, 4.109722], [4.855714, 4.342753, 3.875654], [-1.304592, 8.35349, 13.205769], [3.635438, 4.825351, 13.292336], [2.397367, 2.960245, 12.063854], [2.397442, 6.544958, 12.053278], [3.630417, 4.806254, 10.841246], [3.62832, 8.32475, 10.874947], [4.863762, 6.612077, 9.636264], [3.629605, 2.586865, 9.895426], [3.627989, 8.404738, 8.454189], [2.393832, 4.379525, 8.713351], [3.629274, 2.666853, 7.474667], [3.627177, 6.185349, 7.508368], [4.860152, 4.446644, 6.296336], [4.860227, 8.031358, 6.285761], [3.622156, 6.166251, 5.057279], [3.619786, 2.638112, 5.143846], [4.87308, 6.64885, 14.47396], [-0.070216, 10.188951, 14.239893], [-1.304563, 8.493924, 15.610114], [4.872518, 4.396785, 15.414468], [-0.068323, 10.306472, 16.720107], [-1.304718, 6.215333, 16.553379], [4.874889, 4.54457, 17.866509], [4.873819, 8.035026, 17.674411], [-0.087425, 2.956576, 0.675203], [-0.088495, 6.447033, 0.483105], [6.091112, 4.776269, 1.796236], [4.854717, 0.68513, 1.629508], [-0.086124, 6.594818, 2.935146], [6.090957, 2.497679, 2.739501], [4.85661, 0.802652, 4.109722], [-0.086686, 4.342753, 3.875654], [1.166608, 8.35349, 13.205769], [6.106638, 4.825351, 13.292336], [4.868567, 2.960245, 12.063854], [4.868642, 6.544958, 12.053278], [6.101617, 4.806254, 10.841246], [-1.31408, 8.32475, 10.874947], [-0.078638, 6.612077, 9.636264], [6.100805, 2.586865, 9.895426], [-1.314411, 8.404738, 8.454189], [4.865032, 4.379525, 8.713351], [6.100474, 2.666853, 7.474667], [6.098377, 6.185349, 7.508368], [-0.082248, 4.446644, 6.296336], [-0.082173, 8.031358, 6.285761], [6.093356, 6.166251, 5.057279], [6.090986, 2.638112, 5.143846]]}}, {"cell": "(10-13) twin boundary with one Sn", "site": "in place of one Co, 0.0 Å from site 4, with like sites only 2.47 Å apart, 12 neighbours at 2.57–2.64 Å and the next at 3.49", "energy_from_the_grain_eV": -0.574, "dft_version": "0.2.0", "k_mesh": [5, 4, 2], "energy_eV": -493530.5937178055, "stress_GPa": [[-1.1968, -0.0175, 0.0441], [-0.0175, -1.6121, 0.7407], [0.0441, 0.7407, -3.5993]], "total_site_moment_bohr_magnetons": 179.72, "start_made_by": "relaxation in the learned potential PET-OMat", "start_angstrom": {"symbols": ["Co", "Co", "Co", "Co", "Co", "Co", "Co", "Co", "Co", "Co", "Co", "Co", "Co", "Co", "Co", "Co", "Co", "Co", "Co", "Co", "Co", "Co", "Co", "Co", "Co", "Co", "Co", "Co", "Co", "Sn", "Co", "Co", "Co", "Co", "Co", "Co", "Co", "Co", "Co", "Co", "Co", "Co", "Co", "Co", "Co", "Co", "Co", "Co", "Co", "Co", "Co", "Co", "Co", "Co", "Co", "Co", "Co", "Co", "Co", "Co", "Co", "Co", "Co", "Co", "Co", "Co", "Co", "Co", "Co", "Co", "Co", "Co", "Co", "Co", "Co", "Co", "Co", "Co", "Co", "Co", "Co", "Co", "Co", "Co", "Co", "Co", "Co", "Co", "Co", "Co", "Co", "Co", "Co", "Co", "Co", "Co"], "cell": [[7.4136, 0.0, 0.0], [-1.2356, 7.573413, 0.0], [-1.215007, 3.408036, 18.323157]], "positions": [[-0.066036, 6.655866, 14.484815], [2.404047, 10.195795, 14.252092], [1.169048, 8.500495, 15.619955], [-0.067242, 4.402676, 15.420408], [2.404538, 10.312783, 16.721913], [1.168652, 6.22039, 16.55464], [-0.067321, 4.549321, 17.859854], [-0.067537, 8.039552, 17.670991], [2.382501, 2.962359, 0.665158], [2.383281, 6.450267, 0.474478], [1.147126, 4.781789, 1.782479], [-0.085375, 0.690088, 1.617668], [2.385275, 6.594878, 2.917078], [1.141945, 2.505525, 2.724722], [-0.084123, 0.792339, 4.100104], [2.374179, 4.347317, 3.852894], [3.642959, 8.35839, 13.23267], [1.166079, 4.831853, 13.307404], [-0.072609, 2.966081, 12.084621], [-0.073667, 6.549308, 12.073943], [1.158458, 4.814508, 10.863424], [1.151054, 8.331373, 10.913376], [2.391928, 6.618751, 9.661037], [1.150375, 2.595558, 9.9185], [1.125512, 8.441671, 8.560608], [-0.079704, 4.37478, 8.728489], [1.156471, 2.668239, 7.483522], [1.117165, 6.133163, 7.566457], [2.382101, 4.458309, 6.300409], [2.389399, 8.068606, 6.29306], [1.112614, 6.112273, 5.006742], [1.146265, 2.635574, 5.14267], [2.4056, 6.65348, 14.486542], [4.87546, 10.194784, 14.25066], [3.639614, 8.500179, 15.619954], [2.403547, 4.401869, 15.419827], [4.876206, 10.311593, 16.719229], [3.641034, 6.219881, 16.554364], [2.405045, 4.551946, 17.858306], [2.404568, 8.038313, 17.672572], [4.858197, 2.962244, 0.663773], [4.857309, 6.44929, 0.472755], [3.620453, 4.784391, 1.782411], [2.382772, 0.686853, 1.606199], [4.862543, 6.596982, 2.911174], [3.622087, 2.504927, 2.713007], [2.356908, 0.829507, 4.014653], [4.868211, 4.351699, 3.855614], [-1.29911, 8.360689, 13.215548], [3.637869, 4.831839, 13.307073], [2.396661, 2.969046, 12.08381], [2.397705, 6.549821, 12.072531], [3.6308, 4.818584, 10.863552], [3.625736, 8.331677, 10.915424], [4.868014, 6.617336, 9.667359], [3.629913, 2.596253, 9.92978], [3.659391, 8.440741, 8.559452], [2.383654, 4.386502, 8.745079], [3.627689, 2.758323, 7.540986], [3.663353, 6.128468, 7.566213], [4.8728, 4.435697, 6.29965], [4.947785, 8.013645, 6.288718], [3.657633, 6.107676, 5.00708], [3.617116, 2.735288, 5.082941], [4.877858, 6.65562, 14.485205], [-0.067329, 10.194924, 14.25078], [-1.302067, 8.500638, 15.613958], [4.874983, 4.402578, 15.420222], [-0.06666, 10.312366, 16.720727], [-1.301655, 6.221035, 16.553362], [4.878908, 4.549156, 17.860084], [4.876846, 8.038481, 17.66957], [-0.08603, 2.960134, 0.663269], [-0.08869, 6.450084, 0.472689], [6.093387, 4.775548, 1.780989], [4.856639, 0.686969, 1.604742], [-0.091841, 6.590828, 2.913329], [6.097749, 2.497663, 2.721524], [4.884698, 0.827856, 4.015373], [-0.08914, 4.335752, 3.86829], [1.173183, 8.35913, 13.231738], [6.109316, 4.831444, 13.308384], [4.870511, 2.968447, 12.084811], [4.871414, 6.54956, 12.073941], [6.102968, 4.808363, 10.864803], [-1.315386, 8.32964, 10.890709], [-0.084743, 6.609927, 9.666377], [6.106195, 2.587484, 9.920804], [-1.312174, 8.39535, 8.467866], [4.877733, 4.389362, 8.740685], [6.104635, 2.662438, 7.486017], [6.099334, 6.16778, 7.528756], [-0.087671, 4.435106, 6.298857], [-0.169154, 8.019286, 6.286313], [6.093909, 6.148719, 5.045008], [6.093093, 2.629907, 5.138671]]}, "relaxed_by_dft_angstrom": {"symbols": ["Co", "Co", "Co", "Co", "Co", "Co", "Co", "Co", "Co", "Co", "Co", "Co", "Co", "Co", "Co", "Co", "Co", "Co", "Co", "Co", "Co", "Co", "Co", "Co", "Co", "Co", "Co", "Co", "Co", "Sn", "Co", "Co", "Co", "Co", "Co", "Co", "Co", "Co", "Co", "Co", "Co", "Co", "Co", "Co", "Co", "Co", "Co", "Co", "Co", "Co", "Co", "Co", "Co", "Co", "Co", "Co", "Co", "Co", "Co", "Co", "Co", "Co", "Co", "Co", "Co", "Co", "Co", "Co", "Co", "Co", "Co", "Co", "Co", "Co", "Co", "Co", "Co", "Co", "Co", "Co", "Co", "Co", "Co", "Co", "Co", "Co", "Co", "Co", "Co", "Co", "Co", "Co", "Co", "Co", "Co", "Co"], "cell": [[7.4136, 0.0, 0.0], [-1.2356, 7.573413, 0.0], [-1.215007, 3.408036, 18.323157]], "positions": [[-0.065645, 6.650063, 14.48211], [2.404956, 10.188128, 14.261611], [1.169132, 8.502532, 15.612134], [-0.066959, 4.399022, 15.423539], [2.405171, 10.31438, 16.716259], [1.168888, 6.214079, 16.560668], [-0.066525, 4.55245, 17.85094], [-0.067761, 8.035783, 17.676061], [2.38158, 2.970143, 0.652783], [2.383211, 6.444579, 0.479221], [1.148905, 4.787721, 1.774344], [-0.085657, 0.68658, 1.624223], [2.387503, 6.610236, 2.910155], [1.145103, 2.500408, 2.728611], [-0.083206, 0.8131, 4.074322], [2.378478, 4.340978, 3.857734], [3.643111, 8.345818, 13.243138], [1.165745, 4.817475, 13.296646], [-0.072601, 2.950546, 12.082699], [-0.074036, 6.536667, 12.07704], [1.157814, 4.802216, 10.868218], [1.14946, 8.319576, 10.917692], [2.392142, 6.630216, 9.665702], [1.151513, 2.582835, 9.909312], [1.13028, 8.465346, 8.570202], [-0.082614, 4.370205, 8.732883], [1.151986, 2.684863, 7.481435], [1.10475, 6.138518, 7.559041], [2.375499, 4.488704, 6.299885], [2.387432, 8.038191, 6.292804], [1.104231, 6.118819, 5.014222], [1.143873, 2.652941, 5.139781], [2.406044, 6.646065, 14.483584], [4.87763, 10.188003, 14.255847], [3.639835, 8.502792, 15.612637], [2.403725, 4.396365, 15.424803], [4.877159, 10.314351, 16.711456], [3.640804, 6.213515, 16.561295], [2.405853, 4.558595, 17.846514], [2.405151, 8.030348, 17.680837], [4.859962, 2.968399, 0.652732], [4.858753, 6.445534, 0.476888], [3.621539, 4.791765, 1.775211], [2.383059, 0.679065, 1.614174], [4.863677, 6.599944, 2.906251], [3.622313, 2.503446, 2.710173], [2.362163, 0.851994, 4.012519], [4.870079, 4.341994, 3.859287], [-1.297469, 8.34855, 13.224902], [3.639397, 4.816702, 13.295945], [2.395486, 2.957733, 12.087308], [2.396135, 6.531934, 12.076902], [3.629465, 4.811358, 10.870534], [3.623575, 8.319246, 10.920881], [4.863744, 6.616294, 9.667249], [3.626646, 2.596957, 9.938834], [3.651198, 8.462705, 8.570205], [2.38558, 4.381683, 8.739481], [3.623929, 2.763076, 7.53603], [3.672854, 6.134786, 7.55619], [4.884991, 4.455213, 6.298121], [4.95349, 8.020676, 6.292156], [3.667007, 6.113537, 5.01744], [3.617967, 2.749885, 5.084854], [4.877903, 6.648649, 14.482637], [-0.068029, 10.187238, 14.257415], [-1.301904, 8.50045, 15.607563], [4.875035, 4.397972, 15.425504], [-0.065811, 10.314347, 16.713906], [-1.301701, 6.214398, 16.561875], [4.878989, 4.552573, 17.850708], [4.87815, 8.035778, 17.673934], [-0.084837, 2.964798, 0.652573], [-0.087472, 6.44909, 0.474086], [6.094635, 4.785946, 1.76915], [4.857705, 0.677232, 1.613309], [-0.092734, 6.594783, 2.905774], [6.097287, 2.494197, 2.727135], [4.879736, 0.848592, 4.012588], [-0.089092, 4.332389, 3.864167], [1.176114, 8.34827, 13.24044], [6.111058, 4.818225, 13.298036], [4.872213, 2.954905, 12.089274], [4.872198, 6.536118, 12.078281], [6.100614, 4.802468, 10.871962], [-1.319348, 8.317064, 10.891907], [-0.085775, 6.611819, 9.667243], [6.100361, 2.577536, 9.912154], [-1.313182, 8.41567, 8.488053], [4.874233, 4.379684, 8.736733], [6.10846, 2.671969, 7.48244], [6.098557, 6.181173, 7.523904], [-0.093519, 4.45017, 6.296039], [-0.180327, 8.031956, 6.292594], [6.095413, 6.169081, 5.054017], [6.102306, 2.64081, 5.138213]]}}, {"cell": "(10-13) twin boundary with one Sn", "site": "in place of one Co, 0.0 Å from site 7, with like sites only 2.45 Å apart, 12 neighbours at 2.53–2.65 Å and the next at 3.43", "energy_from_the_grain_eV": -0.227, "dft_version": "0.2.0", "k_mesh": [5, 4, 2], "energy_eV": -493530.24743806507, "stress_GPa": [[-0.9756, -0.0137, 0.0278], [-0.0137, -2.1403, 0.6638], [0.0278, 0.6638, -3.5962]], "total_site_moment_bohr_magnetons": 179.8, "start_made_by": "relaxation in the learned potential PET-OMat", "start_angstrom": {"symbols": ["Co", "Co", "Co", "Co", "Co", "Co", "Co", "Co", "Co", "Co", "Co", "Co", "Co", "Co", "Co", "Co", "Co", "Sn", "Co", "Co", "Co", "Co", "Co", "Co", "Co", "Co", "Co", "Co", "Co", "Co", "Co", "Co", "Co", "Co", "Co", "Co", "Co", "Co", "Co", "Co", "Co", "Co", "Co", "Co", "Co", "Co", "Co", "Co", "Co", "Co", "Co", "Co", "Co", "Co", "Co", "Co", "Co", "Co", "Co", "Co", "Co", "Co", "Co", "Co", "Co", "Co", "Co", "Co", "Co", "Co", "Co", "Co", "Co", "Co", "Co", "Co", "Co", "Co", "Co", "Co", "Co", "Co", "Co", "Co", "Co", "Co", "Co", "Co", "Co", "Co", "Co", "Co", "Co", "Co", "Co", "Co"], "cell": [[7.4136, 0.0, 0.0], [-1.2356, 7.573413, 0.0], [-1.215007, 3.408036, 18.323157]], "positions": [[-0.10231, 6.714444, 14.529231], [2.4036, 10.196981, 14.25099], [1.179864, 8.493691, 15.645048], [-0.103008, 4.384249, 15.515289], [2.411773, 10.302828, 16.75103], [1.170109, 6.218184, 16.5745], [-0.066508, 4.550101, 17.902714], [-0.066603, 8.033254, 17.697193], [2.385378, 2.960367, 0.691123], [2.385603, 6.447339, 0.505606], [1.148771, 4.778827, 1.808947], [-0.088615, 0.687132, 1.647013], [2.385622, 6.596131, 2.944682], [1.149704, 2.498841, 2.745672], [-0.086526, 0.804211, 4.114211], [2.383538, 4.344159, 3.877831], [3.651087, 8.377805, 13.213832], [1.167165, 4.808681, 13.280305], [-0.111737, 2.875262, 11.993674], [-0.126146, 6.631792, 12.003275], [1.159862, 4.816087, 10.719216], [1.155434, 8.321044, 10.848906], [2.397029, 6.622557, 9.610485], [1.158521, 2.588283, 9.861779], [1.158841, 8.409263, 8.436973], [-0.085326, 4.383246, 8.686432], [1.159832, 2.669, 7.456641], [1.156752, 6.187581, 7.495479], [2.388786, 4.450124, 6.285751], [2.389277, 8.032243, 6.2805], [1.15075, 6.168673, 5.055303], [1.145162, 2.639562, 5.138398], [2.445738, 6.713386, 14.525492], [4.874513, 10.207411, 14.256865], [3.644336, 8.511212, 15.626593], [2.441072, 4.383082, 15.515391], [4.870462, 10.31101, 16.756763], [3.647261, 6.227109, 16.585169], [2.40798, 4.550327, 17.900986], [2.407105, 8.034839, 17.698891], [4.857402, 2.960622, 0.696593], [4.854249, 6.449851, 0.508003], [3.620426, 4.777765, 1.810257], [2.385088, 0.684415, 1.64826], [4.85605, 6.595652, 2.946101], [3.619918, 2.498808, 2.748079], [2.384869, 0.80467, 4.114123], [4.854289, 4.343632, 3.882094], [-1.312553, 8.362516, 13.21268], [3.7169, 4.836901, 13.302487], [2.433226, 2.863194, 11.997678], [2.456896, 6.629853, 12.003293], [3.629399, 4.810811, 10.840971], [3.628831, 8.345458, 10.860741], [4.860088, 6.614265, 9.627889], [3.634964, 2.595838, 9.870928], [3.631071, 8.408328, 8.44274], [2.404254, 4.38435, 8.686585], [3.634788, 2.668448, 7.463394], [3.629637, 6.190305, 7.496887], [4.859582, 4.448952, 6.294652], [4.859321, 8.033935, 6.279657], [3.62217, 6.167441, 5.056672], [3.615865, 2.639261, 5.14275], [4.874555, 6.661514, 14.49295], [-0.06589, 10.084513, 14.342693], [-1.317626, 8.490885, 15.642503], [4.87419, 4.403503, 15.448035], [-0.067886, 10.306024, 16.759761], [-1.308714, 6.219519, 16.586908], [4.875169, 4.5471, 17.891457], [4.873361, 8.041892, 17.702134], [-0.088757, 2.961855, 0.695692], [-0.088666, 6.447427, 0.507697], [6.090252, 4.778984, 1.812419], [4.857006, 0.686953, 1.647642], [-0.08649, 6.596666, 2.945151], [6.09152, 2.499514, 2.749916], [4.855669, 0.804398, 4.114528], [-0.087378, 4.344452, 3.878074], [1.175808, 8.34391, 13.215762], [6.030849, 4.842961, 13.301705], [4.870886, 2.968663, 12.061083], [4.867275, 6.577062, 12.047397], [6.102826, 4.816598, 10.839725], [-1.317262, 8.327217, 10.849918], [-0.080415, 6.619461, 9.605807], [6.095357, 2.605383, 9.868139], [-1.31706, 8.410614, 8.439839], [4.865758, 4.388823, 8.709689], [6.099352, 2.668757, 7.462755], [6.095699, 6.190353, 7.497545], [-0.083035, 4.450584, 6.28585], [-0.08291, 8.032296, 6.280293], [6.092219, 6.167641, 5.056965], [6.088205, 2.639863, 5.14255]]}, "relaxed_by_dft_angstrom": {"symbols": ["Co", "Co", "Co", "Co", "Co", "Co", "Co", "Co", "Co", "Co", "Co", "Co", "Co", "Co", "Co", "Co", "Co", "Sn", "Co", "Co", "Co", "Co", "Co", "Co", "Co", "Co", "Co", "Co", "Co", "Co", "Co", "Co", "Co", "Co", "Co", "Co", "Co", "Co", "Co", "Co", "Co", "Co", "Co", "Co", "Co", "Co", "Co", "Co", "Co", "Co", "Co", "Co", "Co", "Co", "Co", "Co", "Co", "Co", "Co", "Co", "Co", "Co", "Co", "Co", "Co", "Co", "Co", "Co", "Co", "Co", "Co", "Co", "Co", "Co", "Co", "Co", "Co", "Co", "Co", "Co", "Co", "Co", "Co", "Co", "Co", "Co", "Co", "Co", "Co", "Co", "Co", "Co", "Co", "Co", "Co", "Co"], "cell": [[7.4136, 0.0, 0.0], [-1.2356, 7.573413, 0.0], [-1.215007, 3.408036, 18.323157]], "positions": [[-0.114706, 6.72254, 14.528718], [2.402635, 10.193318, 14.259664], [1.177125, 8.50537, 15.642784], [-0.095986, 4.379948, 15.514797], [2.410341, 10.315417, 16.741421], [1.168508, 6.212968, 16.581779], [-0.067194, 4.56024, 17.897768], [-0.068439, 8.027238, 17.704368], [2.385676, 2.969704, 0.685611], [2.387625, 6.442689, 0.515632], [1.148931, 4.785904, 1.8031], [-0.089553, 0.685358, 1.656421], [2.384548, 6.59957, 2.942317], [1.149871, 2.496704, 2.753728], [-0.086267, 0.807081, 4.111386], [2.381673, 4.344526, 3.882708], [3.648407, 8.388694, 13.20761], [1.16862, 4.789706, 13.275619], [-0.103391, 2.862925, 11.990285], [-0.126919, 6.614766, 12.007947], [1.159988, 4.798098, 10.703119], [1.157835, 8.301298, 10.837154], [2.399478, 6.620013, 9.595587], [1.162418, 2.583174, 9.860718], [1.162638, 8.414082, 8.433065], [-0.085447, 4.391569, 8.689322], [1.162726, 2.675202, 7.461213], [1.158969, 6.197022, 7.496523], [2.391748, 4.45595, 6.284187], [2.388479, 8.039497, 6.282458], [1.149576, 6.175122, 5.060078], [1.143266, 2.647428, 5.136903], [2.454983, 6.720602, 14.530458], [4.874084, 10.207342, 14.263559], [3.643007, 8.523613, 15.620627], [2.435174, 4.378114, 15.514438], [4.86976, 10.323971, 16.746476], [3.646695, 6.226982, 16.595055], [2.407401, 4.557599, 17.896661], [2.407543, 8.030444, 17.710485], [4.856332, 2.961431, 0.698812], [4.853335, 6.451953, 0.515244], [3.620809, 4.782357, 1.805992], [2.384704, 0.680662, 1.657815], [4.856361, 6.599093, 2.939502], [3.618684, 2.498409, 2.754055], [2.383706, 0.807809, 4.114062], [4.853481, 4.34484, 3.886164], [-1.320866, 8.352818, 13.206037], [3.723339, 4.828537, 13.295479], [2.427366, 2.835697, 12.008096], [2.45889, 6.617309, 12.009576], [3.626743, 4.795754, 10.848958], [3.636082, 8.346804, 10.859461], [4.859114, 6.598513, 9.630785], [3.632197, 2.589768, 9.866052], [3.634181, 8.406397, 8.444581], [2.40722, 4.39323, 8.689214], [3.640871, 2.669432, 7.463957], [3.632236, 6.201687, 7.488341], [4.859821, 4.453671, 6.294285], [4.860748, 8.042281, 6.279235], [3.621699, 6.175297, 5.060281], [3.614981, 2.646922, 5.1397], [4.871981, 6.682994, 14.499605], [-0.064271, 10.06932, 14.345569], [-1.316548, 8.503042, 15.635128], [4.873031, 4.410901, 15.456219], [-0.0677, 10.312976, 16.765396], [-1.310549, 6.216567, 16.595854], [4.874657, 4.553769, 17.890339], [4.872544, 8.037097, 17.714226], [-0.089577, 2.968221, 0.692273], [-0.091728, 6.445022, 0.517447], [6.089416, 4.782972, 1.806888], [4.855862, 0.683999, 1.657761], [-0.086144, 6.600758, 2.941064], [6.091636, 2.498694, 2.757093], [4.854887, 0.808618, 4.110365], [-0.086833, 4.344486, 3.881966], [1.178925, 8.307002, 13.227279], [6.02476, 4.836185, 13.294217], [4.872118, 2.969952, 12.048101], [4.863853, 6.569721, 12.049812], [6.102437, 4.806035, 10.845164], [-1.322497, 8.309592, 10.832553], [-0.07975, 6.615535, 9.588237], [6.096958, 2.598596, 9.860661], [-1.314763, 8.409474, 8.434486], [4.867536, 4.3913, 8.705005], [6.102997, 2.670424, 7.460957], [6.095652, 6.197938, 7.49057], [-0.084211, 4.456803, 6.285169], [-0.081554, 8.038817, 6.283496], [6.091221, 6.174126, 5.060495], [6.086534, 2.647576, 5.139447]]}}, {"cell": "(10-13) twin boundary with one Sn", "site": "in place of one Co, 0.1 Å from site 1, with like sites only 2.33 Å apart, 11 neighbours at 2.47–2.60 Å and the next at 3.35", "energy_from_the_grain_eV": -0.144, "dft_version": "0.2.0", "k_mesh": [5, 4, 2], "energy_eV": -493530.18287378695, "stress_GPa": [[-0.6546, -0.0354, 0.0436], [-0.0354, -2.357, 0.4465], [0.0436, 0.4465, -3.1433]], "total_site_moment_bohr_magnetons": 179.48, "start_made_by": "relaxation in the learned potential PET-OMat", "start_angstrom": {"symbols": ["Co", "Co", "Co", "Co", "Co", "Co", "Co", "Co", "Co", "Co", "Co", "Co", "Co", "Co", "Co", "Co", "Co", "Co", "Co", "Co", "Co", "Co", "Co", "Co", "Co", "Co", "Co", "Co", "Co", "Co", "Co", "Co", "Co", "Co", "Co", "Co", "Co", "Co", "Co", "Co", "Co", "Co", "Co", "Co", "Co", "Co", "Co", "Co", "Co", "Co", "Co", "Co", "Co", "Co", "Co", "Co", "Co", "Co", "Co", "Co", "Co", "Co", "Co", "Sn", "Co", "Co", "Co", "Co", "Co", "Co", "Co", "Co", "Co", "Co", "Co", "Co", "Co", "Co", "Co", "Co", "Co", "Co", "Co", "Co", "Co", "Co", "Co", "Co", "Co", "Co", "Co", "Co", "Co", "Co", "Co", "Co"], "cell": [[7.4136, 0.0, 0.0], [-1.2356, 7.573413, 0.0], [-1.215007, 3.408036, 18.323157]], "positions": [[-0.065822, 6.659306, 14.47958], [2.404246, 10.197208, 14.247767], [1.169142, 8.501316, 15.611856], [-0.067583, 4.403408, 15.416456], [2.405271, 10.311104, 16.717268], [1.169298, 6.218765, 16.546916], [-0.06706, 4.546459, 17.856057], [-0.067709, 8.037874, 17.662365], [2.379157, 2.95681, 0.654225], [2.38455, 6.44608, 0.469281], [1.145715, 4.775903, 1.77176], [-0.085816, 0.689884, 1.615836], [2.384233, 6.591329, 2.91514], [1.150772, 2.49921, 2.729127], [-0.083788, 0.788812, 4.090997], [2.351154, 4.393581, 3.828105], [3.643529, 8.362989, 13.217842], [1.165311, 4.836817, 13.305095], [-0.073277, 2.969119, 12.073541], [-0.074095, 6.55606, 12.067368], [1.153705, 4.815832, 10.863256], [1.145988, 8.33357, 10.894719], [2.39086, 6.63217, 9.661921], [1.157584, 2.597305, 9.906471], [1.152491, 8.405303, 8.475311], [-0.081311, 4.376394, 8.723265], [1.165521, 2.675338, 7.478965], [1.137171, 6.185028, 7.538049], [2.344439, 4.506251, 6.363738], [2.391421, 7.904512, 6.356927], [1.144313, 6.154419, 5.056374], [1.055085, 2.644108, 5.132821], [2.405722, 6.658314, 14.480218], [4.876405, 10.19703, 14.24599], [3.63966, 8.500718, 15.611793], [2.403388, 4.402258, 15.416883], [4.876065, 10.309935, 16.714905], [3.640922, 6.217812, 16.547155], [2.405519, 4.547416, 17.85681], [2.405004, 8.036205, 17.665011], [4.862332, 2.956301, 0.653862], [4.857462, 6.445649, 0.469701], [3.621783, 4.771946, 1.781047], [2.382207, 0.679166, 1.606209], [4.862245, 6.58769, 2.9137], [3.621605, 2.495365, 2.648105], [2.331517, 0.728892, 4.054178], [4.892894, 4.394124, 3.828802], [-1.298642, 8.364468, 13.211375], [3.637744, 4.836712, 13.307269], [2.392753, 2.975181, 12.087613], [2.396228, 6.555317, 12.068842], [3.631229, 4.824921, 10.871274], [3.627944, 8.335486, 10.898351], [4.865153, 6.630893, 9.660007], [3.628678, 2.597216, 9.963677], [3.631784, 8.404661, 8.473465], [2.382317, 4.408711, 8.762464], [3.629856, 2.707951, 7.664903], [3.635638, 6.178773, 7.543705], [4.909448, 4.505088, 6.360612], [4.855886, 8.026544, 6.286903], [3.625182, 6.132766, 5.059762], [3.620067, 2.582237, 5.20769], [4.878007, 6.659029, 14.480411], [-0.068374, 10.197222, 14.246502], [-1.301834, 8.501183, 15.608388], [4.875871, 4.403237, 15.416497], [-0.066518, 10.311066, 16.716802], [-1.301504, 6.21991, 16.550861], [4.879016, 4.545212, 17.856942], [4.877181, 8.037502, 17.660697], [-0.086046, 2.955976, 0.667833], [-0.089401, 6.448243, 0.468384], [6.095218, 4.767559, 1.767604], [4.858258, 0.678335, 1.606155], [-0.089026, 6.584443, 2.911161], [6.089249, 2.495587, 2.730622], [4.91042, 0.718656, 4.061538], [-0.088957, 4.366258, 3.852791], [1.172903, 8.363732, 13.216849], [6.110088, 4.836496, 13.30519], [4.874137, 2.975149, 12.087922], [4.872523, 6.555664, 12.068842], [6.106018, 4.815259, 10.86362], [-1.315657, 8.337397, 10.884478], [-0.083677, 6.615125, 9.656474], [6.098946, 2.595375, 9.90665], [-1.314553, 8.421774, 8.46543], [4.879044, 4.406887, 8.760516], [6.09178, 2.670218, 7.476546], [6.105503, 6.208013, 7.522815], [-0.08613, 4.457285, 6.300227], [-0.081073, 8.040039, 6.288575], [6.098294, 6.177716, 5.059305], [6.184554, 2.637423, 5.132973]]}, "relaxed_by_dft_angstrom": {"symbols": ["Co", "Co", "Co", "Co", "Co", "Co", "Co", "Co", "Co", "Co", "Co", "Co", "Co", "Co", "Co", "Co", "Co", "Co", "Co", "Co", "Co", "Co", "Co", "Co", "Co", "Co", "Co", "Co", "Co", "Co", "Co", "Co", "Co", "Co", "Co", "Co", "Co", "Co", "Co", "Co", "Co", "Co", "Co", "Co", "Co", "Co", "Co", "Co", "Co", "Co", "Co", "Co", "Co", "Co", "Co", "Co", "Co", "Co", "Co", "Co", "Co", "Co", "Co", "Sn", "Co", "Co", "Co", "Co", "Co", "Co", "Co", "Co", "Co", "Co", "Co", "Co", "Co", "Co", "Co", "Co", "Co", "Co", "Co", "Co", "Co", "Co", "Co", "Co", "Co", "Co", "Co", "Co", "Co", "Co", "Co", "Co"], "cell": [[7.4136, 0.0, 0.0], [-1.2356, 7.573413, 0.0], [-1.215007, 3.408036, 18.323157]], "positions": [[-0.067238, 6.652832, 14.479884], [2.404385, 10.191354, 14.24519], [1.167924, 8.493888, 15.611569], [-0.068009, 4.399903, 15.415652], [2.405418, 10.303534, 16.720784], [1.169181, 6.215385, 16.544079], [-0.066936, 4.542505, 17.857655], [-0.069051, 8.0401, 17.657322], [2.378201, 2.950541, 0.658553], [2.382165, 6.446592, 0.46249], [1.146742, 4.768935, 1.778945], [-0.085994, 0.689549, 1.620042], [2.384196, 6.576765, 2.920644], [1.150627, 2.503015, 2.728516], [-0.082808, 0.7867, 4.086608], [2.358354, 4.394362, 3.825613], [3.642842, 8.35462, 13.219633], [1.16586, 4.829373, 13.302527], [-0.073485, 2.961017, 12.075116], [-0.074251, 6.551824, 12.067301], [1.15391, 4.809216, 10.869481], [1.144519, 8.330542, 10.892892], [2.391759, 6.62984, 9.653454], [1.156568, 2.600834, 9.911697], [1.149715, 8.41699, 8.472633], [-0.08321, 4.379734, 8.726772], [1.153878, 2.681903, 7.472956], [1.137268, 6.195965, 7.537922], [2.339783, 4.511703, 6.364409], [2.392713, 7.892147, 6.360079], [1.145106, 6.17517, 5.056814], [1.052353, 2.652652, 5.138943], [2.405449, 6.649683, 14.479846], [4.875939, 10.191667, 14.24607], [3.640276, 8.493442, 15.611728], [2.403293, 4.39677, 15.41509], [4.876496, 10.306444, 16.715073], [3.638961, 6.215215, 16.543187], [2.40513, 4.5429, 17.857741], [2.404868, 8.03453, 17.660146], [4.863292, 2.949011, 0.656997], [4.860005, 6.448856, 0.466261], [3.621053, 4.772177, 1.780676], [2.382797, 0.673623, 1.607041], [4.866976, 6.580733, 2.923312], [3.622086, 2.50792, 2.638083], [2.334988, 0.74001, 4.057783], [4.886727, 4.400932, 3.825442], [-1.298955, 8.357839, 13.208796], [3.638127, 4.826047, 13.305936], [2.393232, 2.97042, 12.091248], [2.396039, 6.549649, 12.063683], [3.629828, 4.817814, 10.870106], [3.627748, 8.33043, 10.89587], [4.862688, 6.628746, 9.657664], [3.627183, 2.591825, 9.969289], [3.634766, 8.420493, 8.472941], [2.382972, 4.409398, 8.761186], [3.629075, 2.72303, 7.673007], [3.634759, 6.188456, 7.544234], [4.912717, 4.512491, 6.359585], [4.860316, 8.03477, 6.28271], [3.623372, 6.153559, 5.058146], [3.625285, 2.593996, 5.20933], [4.877736, 6.651964, 14.47987], [-0.068441, 10.191294, 14.245697], [-1.30286, 8.496133, 15.604067], [4.8744, 4.399949, 15.414123], [-0.067339, 10.306845, 16.716076], [-1.302469, 6.216286, 16.550743], [4.878347, 4.542613, 17.858144], [4.877417, 8.03926, 17.655648], [-0.085772, 2.952927, 0.663512], [-0.089712, 6.448203, 0.470804], [6.096461, 4.759871, 1.775141], [4.858497, 0.673931, 1.601732], [-0.090828, 6.5858, 2.910741], [6.088177, 2.497977, 2.730257], [4.908638, 0.730482, 4.061241], [-0.088126, 4.378804, 3.861792], [1.173946, 8.355565, 13.217896], [6.110612, 4.829742, 13.3015], [4.874584, 2.970021, 12.091678], [4.872459, 6.549331, 12.066566], [6.104874, 4.808456, 10.870189], [-1.316276, 8.334774, 10.879082], [-0.082403, 6.613966, 9.656936], [6.097309, 2.597622, 9.910611], [-1.314584, 8.422299, 8.463346], [4.876853, 4.40773, 8.759803], [6.103887, 2.67671, 7.466502], [6.104456, 6.212824, 7.525692], [-0.084757, 4.483044, 6.309915], [-0.085035, 8.048391, 6.283574], [6.099492, 6.200359, 5.066233], [6.195234, 2.645441, 5.136783]]}}, {"cell": "clean Σ7(0001) twist boundary", "dft_version": "0.2.0", "k_mesh": [5, 5, 2], "energy_eV": -431046.17620130535, "stress_GPa": [[-1.3442, -0.006, 0.0108], [-0.006, -1.329, -0.0313], [0.0108, -0.0313, -3.2466]], "total_site_moment_bohr_magnetons": 160.09, "start_made_by": "relaxation in the learned potential PET-OMat", "start_angstrom": {"symbols": ["Co", "Co", "Co", "Co", "Co", "Co", "Co", "Co", "Co", "Co", "Co", "Co", "Co", "Co", "Co", "Co", "Co", "Co", "Co", "Co", "Co", "Co", "Co", "Co", "Co", "Co", "Co", "Co", "Co", "Co", "Co", "Co", "Co", "Co", "Co", "Co", "Co", "Co", "Co", "Co", "Co", "Co", "Co", "Co", "Co", "Co", "Co", "Co", "Co", "Co", "Co", "Co", "Co", "Co", "Co", "Co", "Co", "Co", "Co", "Co", "Co", "Co", "Co", "Co", "Co", "Co", "Co", "Co", "Co", "Co", "Co", "Co", "Co", "Co", "Co", "Co", "Co", "Co", "Co", "Co", "Co", "Co", "Co", "Co"], "cell": [[6.178, 2.140122, 0.0], [1.2356, 6.420366, 0.0], [1.2356, -3.56687, 24.167073]], "positions": [[3.109958, 3.232717, 21.205928], [8.099019, 4.728176, 19.216501], [3.102737, -1.06841, 21.168282], [1.842533, -1.735277, 19.167559], [4.30839, 1.082923, 21.205928], [3.066512, 0.329176, 19.167559], [5.570951, 3.195693, 21.205928], [4.329766, 2.503778, 19.193029], [5.565366, -1.063092, 21.180393], [5.607125, 4.547676, 19.216501], [6.792076, 1.072266, 21.168282], [5.461155, 0.375604, 19.216501], [8.036886, 3.227232, 21.168282], [6.844653, 2.497068, 19.167559], [0.62075, 0.366037, 1.018913], [8.038783, 4.641519, 23.182431], [1.853599, 2.504658, 1.017459], [1.856845, -1.771724, 23.183884], [3.093213, 4.64079, 1.018913], [3.09092, 0.359794, 23.183884], [4.332936, 6.784751, 1.018913], [4.329766, 2.503778, 23.198662], [4.329766, 2.503778, 1.002681], [4.326596, -1.777195, 23.182431], [5.568612, 4.647761, 1.017459], [5.56632, 0.366766, 23.182431], [6.802687, 6.77928, 1.017459], [6.805933, 2.502897, 23.183884], [0.560513, 0.27938, 4.984842], [5.549575, 1.774838, 2.995415], [1.814879, 2.510487, 5.033784], [0.622646, 1.780323, 3.033061], [3.198378, 4.631952, 4.984842], [1.867456, 3.935289, 3.033061], [3.052408, 0.459879, 4.984842], [3.094166, 6.070648, 3.02095], [4.329766, 2.503778, 5.008314], [3.088582, 1.811862, 2.995415], [5.593021, 4.678379, 5.033784], [4.351142, 3.924633, 2.995415], [6.816999, 6.742833, 5.033784], [5.556796, 6.075965, 3.033061], [1.35106, -1.677017, 15.078952], [6.196111, 0.234161, 17.068379], [4.862754, 3.838095, 15.116598], [3.460077, 3.582513, 17.117321], [7.140845, 2.893567, 15.078952], [5.698824, 2.717583, 17.117321], [3.261794, -0.125582, 15.078952], [1.858566, -0.349718, 17.091851], [6.800966, 5.357274, 15.104486], [4.126539, -1.165478, 17.068379], [2.90772, 2.2982, 15.116598], [7.609048, 4.162406, 17.068379], [5.218825, 1.375039, 15.116598], [3.830398, 1.211237, 17.117321], [2.564355, 4.742569, 11.098894], [6.095178, 0.264987, 13.102449], [4.855951, 3.824851, 11.100347], [3.448776, 3.620003, 13.100996], [7.151322, 2.913273, 11.098894], [5.736941, 2.708625, 13.100996], [3.273622, -0.144509, 11.098894], [1.858566, -0.349718, 13.086218], [6.800966, 5.357274, 11.115126], [5.38591, 5.152064, 13.102449], [2.922591, 2.298931, 11.100347], [1.508211, 2.094282, 13.102449], [5.210756, 1.387552, 11.100347], [3.803581, 1.182705, 13.100996], [2.463421, 4.773394, 7.132964], [7.308473, 6.684573, 9.122391], [4.829134, 3.796319, 7.084023], [3.440708, 3.632517, 9.084745], [1.050484, 0.84515, 7.132964], [5.751812, 2.709356, 9.084745], [4.532993, 6.173033, 7.132964], [1.858566, -0.349718, 9.096857], [6.800966, 5.357274, 7.109492], [5.397738, 5.133138, 9.122391], [2.960709, 2.289972, 7.084023], [1.518688, 2.113989, 9.122391], [5.199456, 1.425042, 7.084023], [3.796779, 1.169461, 9.084745]]}, "relaxed_by_dft_angstrom": {"symbols": ["Co", "Co", "Co", "Co", "Co", "Co", "Co", "Co", "Co", "Co", "Co", "Co", "Co", "Co", "Co", "Co", "Co", "Co", "Co", "Co", "Co", "Co", "Co", "Co", "Co", "Co", "Co", "Co", "Co", "Co", "Co", "Co", "Co", "Co", "Co", "Co", "Co", "Co", "Co", "Co", "Co", "Co", "Co", "Co", "Co", "Co", "Co", "Co", "Co", "Co", "Co", "Co", "Co", "Co", "Co", "Co", "Co", "Co", "Co", "Co", "Co", "Co", "Co", "Co", "Co", "Co", "Co", "Co", "Co", "Co", "Co", "Co", "Co", "Co", "Co", "Co", "Co", "Co", "Co", "Co", "Co", "Co", "Co", "Co"], "cell": [[6.178, 2.140122, 0.0], [1.2356, 6.420366, 0.0], [1.2356, -3.56687, 24.167073]], "positions": [[3.113488, 3.237392, 21.178122], [8.104955, 4.732617, 19.207993], [3.109112, -1.064983, 21.14821], [1.845696, -1.74068, 19.164713], [4.302576, 1.083643, 21.178122], [3.06961, 0.334617, 19.164713], [5.573234, 3.190298, 21.178122], [4.329766, 2.503778, 19.206269], [5.565366, -1.063092, 21.175832], [5.608003, 4.540315, 19.207993], [6.791856, 1.065032, 21.14821], [5.454341, 0.378523, 19.207993], [8.030731, 3.231041, 21.14821], [6.838393, 2.497031, 19.164713], [0.619379, 0.366729, 1.002921], [8.040153, 4.640826, 23.198422], [1.853692, 2.502887, 0.995248], [1.855358, -1.77269, 23.206095], [3.093298, 4.639257, 1.002921], [3.0925, 0.358989, 23.206095], [4.334221, 6.785591, 1.002921], [4.329766, 2.503778, 23.218346], [4.329766, 2.503778, 0.982997], [4.325311, -1.778036, 23.198422], [5.567032, 4.648567, 0.995248], [5.566234, 0.368299, 23.198422], [6.804175, 6.780246, 0.995248], [6.805841, 2.504668, 23.206095], [0.554578, 0.274939, 4.99335], [5.546044, 1.770163, 3.023222], [1.821139, 2.510525, 5.03663], [0.628802, 1.776515, 3.053133], [3.205192, 4.629032, 4.99335], [1.867677, 3.942524, 3.053133], [3.051529, 0.467241, 4.99335], [3.094166, 6.070648, 3.025511], [4.329766, 2.503778, 4.995074], [3.086298, 1.817257, 3.023222], [5.589923, 4.672939, 5.03663], [4.356956, 3.923913, 3.023222], [6.813837, 6.748235, 5.03663], [5.55042, 6.072539, 3.053133], [1.356725, -1.678507, 15.106758], [6.203522, 0.234343, 17.076887], [4.869883, 3.839346, 15.13667], [3.459219, 3.588715, 17.120167], [7.136722, 2.889405, 15.106758], [5.704623, 2.715225, 17.120167], [3.260251, -0.119931, 15.106758], [1.858566, -0.349718, 17.078611], [6.800966, 5.357274, 15.109048], [4.122676, -1.15915, 17.076887], [2.903072, 2.303748, 15.13667], [7.6055, 4.155896, 17.076887], [5.216344, 1.368239, 15.13667], [3.825457, 1.207394, 17.120167], [2.563706, 4.741177, 11.114885], [6.095826, 0.266379, 13.086458], [4.854928, 3.8263, 11.122559], [3.44701, 3.619842, 13.078785], [7.15044, 2.914531, 11.114885], [5.737685, 2.710235, 13.078785], [3.275152, -0.144374, 11.114885], [1.858566, -0.349718, 13.066533], [6.800966, 5.357274, 11.13481], [5.384381, 5.15193, 13.086458], [2.921848, 2.29732, 11.122559], [1.509092, 2.093025, 13.086458], [5.212523, 1.387713, 11.122559], [3.804604, 1.181256, 13.078785], [2.45601, 4.773212, 7.124457], [7.302807, 6.686062, 9.094585], [4.834076, 3.800162, 7.081176], [3.443188, 3.639317, 9.064674], [1.054032, 0.851659, 7.124457], [5.756461, 2.703808, 9.064674], [4.536856, 6.166706, 7.124457], [1.858566, -0.349718, 9.092295], [6.800966, 5.357274, 7.122733], [5.399281, 5.127486, 9.094585], [2.95491, 2.292331, 7.081176], [1.52281, 2.118151, 9.094585], [5.200313, 1.418841, 7.081176], [3.78965, 1.168209, 9.064674]]}}, {"cell": "Σ7(0001) twist boundary with one Sn", "site": "in place of one Co, with the grains slid, 10 neighbours at 2.43–2.57 Å and the next at 3.26", "energy_from_the_grain_eV": -0.045, "dft_version": "0.2.0", "k_mesh": [5, 5, 2], "energy_eV": -431952.15067319723, "stress_GPa": [[-3.2326, -0.0035, 0.0084], [-0.0035, -3.2219, -0.0063], [0.0084, -0.0063, -5.4177]], "total_site_moment_bohr_magnetons": 156.58, "start_made_by": "relaxation in the learned potential PET-OMat", "start_angstrom": {"symbols": ["Co", "Co", "Co", "Co", "Co", "Co", "Co", "Co", "Co", "Co", "Co", "Co", "Co", "Co", "Co", "Co", "Co", "Co", "Co", "Co", "Co", "Co", "Co", "Co", "Co", "Co", "Co", "Co", "Co", "Co", "Co", "Co", "Co", "Co", "Co", "Co", "Co", "Co", "Sn", "Co", "Co", "Co", "Co", "Co", "Co", "Co", "Co", "Co", "Co", "Co", "Co", "Co", "Co", "Co", "Co", "Co", "Co", "Co", "Co", "Co", "Co", "Co", "Co", "Co", "Co", "Co", "Co", "Co", "Co", "Co", "Co", "Co", "Co", "Co", "Co", "Co", "Co", "Co", "Co", "Co", "Co", "Co", "Co", "Co"], "cell": [[6.178, 2.140122, 0.0], [1.2356, 6.420366, 0.0], [1.2356, -3.56687, 24.167073]], "positions": [[2.722596, 2.814159, 21.144971], [7.621468, 4.158168, 19.203433], [2.743117, -1.480686, 21.14296], [1.471778, -2.191204, 19.169759], [3.984692, 0.692387, 21.144971], [2.853818, -0.056981, 19.209097], [5.232512, 2.806186, 21.135226], [3.942019, 2.199448, 19.225182], [5.205704, -1.457086, 21.158474], [5.215503, 4.229676, 19.154104], [6.450004, 0.662932, 21.17058], [5.225274, -0.005091, 19.164095], [7.692545, 2.793406, 21.152705], [6.46571, 2.064152, 19.169759], [0.27553, -0.050102, 0.95889], [7.683804, 4.235608, 23.16725], [1.51903, 2.103204, 0.95448], [1.507911, -2.183221, 23.187894], [2.7346, 4.235249, 0.95889], [2.747337, -0.046579, 23.173469], [3.967775, 6.383595, 0.960699], [3.980081, 2.100221, 23.170942], [3.980446, 2.083263, 0.957007], [3.977739, -2.184169, 23.168145], [5.213044, 4.237843, 0.968188], [5.214681, -0.043572, 23.181675], [6.455944, 6.385971, 0.952671], [6.448415, 2.099512, 23.187894], [0.359391, -0.107744, 5.022611], [5.230937, 1.404296, 3.011585], [1.618442, 2.142468, 5.024507], [0.33232, 1.352669, 2.928417], [2.651645, 4.183539, 5.022611], [1.476102, 3.53537, 3.00385], [2.650953, 0.031775, 5.030172], [2.755525, 5.633887, 2.988336], [3.96626, 1.983786, 5.008423], [2.741141, 1.388937, 3.018801], [5.211529, 4.231594, 5.004014], [3.934431, 3.489764, 2.936152], [6.452553, 6.493238, 5.016946], [5.204717, 5.720603, 2.928417], [1.690722, -1.282752, 15.153449], [6.457636, 0.670349, 17.133188], [5.221755, 4.23829, 15.117133], [3.837376, 4.021822, 17.117986], [7.502979, 3.340276, 15.143693], [6.100377, 3.153393, 17.117986], [3.604256, 0.253966, 15.143693], [2.106907, 0.080163, 17.064283], [7.14282, 5.772641, 15.130202], [4.471603, -0.874296, 17.123651], [3.290723, 2.703544, 15.13596], [8.107375, 4.720084, 17.086032], [5.577917, 1.792569, 15.145716], [4.185497, 1.48015, 17.080367], [2.910159, 5.166188, 11.157247], [6.450872, 0.67156, 13.118083], [5.213602, 4.238487, 11.170364], [3.797728, 4.035218, 13.100965], [7.515337, 3.322705, 11.163808], [6.097576, 3.113937, 13.100965], [3.622681, 0.267841, 11.163808], [2.209737, 0.057444, 13.116118], [7.172406, 5.766931, 11.16094], [5.746019, 5.563273, 13.107185], [3.27016, 2.699984, 11.170029], [1.862715, 2.507521, 13.119811], [5.562425, 1.776764, 11.163468], [4.159725, 1.582956, 13.113591], [2.920883, 5.197552, 7.115172], [7.680158, 7.092022, 9.078602], [5.21957, 4.240879, 7.413016], [3.763766, 4.039544, 9.171715], [1.318872, 1.127067, 7.11805], [6.122869, 3.075008, 9.171715], [4.924688, 6.6923, 7.11805], [2.237261, 0.059244, 9.129012], [7.189775, 5.73671, 7.136921], [5.765912, 5.592163, 9.163981], [3.223924, 2.754169, 7.123714], [1.853753, 2.488204, 9.105765], [5.526657, 1.770468, 7.120836], [4.136252, 1.606088, 9.113499]]}, "relaxed_by_dft_angstrom": {"symbols": ["Co", "Co", "Co", "Co", "Co", "Co", "Co", "Co", "Co", "Co", "Co", "Co", "Co", "Co", "Co", "Co", "Co", "Co", "Co", "Co", "Co", "Co", "Co", "Co", "Co", "Co", "Co", "Co", "Co", "Co", "Co", "Co", "Co", "Co", "Co", "Co", "Co", "Co", "Sn", "Co", "Co", "Co", "Co", "Co", "Co", "Co", "Co", "Co", "Co", "Co", "Co", "Co", "Co", "Co", "Co", "Co", "Co", "Co", "Co", "Co", "Co", "Co", "Co", "Co", "Co", "Co", "Co", "Co", "Co", "Co", "Co", "Co", "Co", "Co", "Co", "Co", "Co", "Co", "Co", "Co", "Co", "Co", "Co", "Co"], "cell": [[6.178, 2.140122, 0.0], [1.2356, 6.420366, 0.0], [1.2356, -3.56687, 24.167073]], "positions": [[2.720911, 2.804389, 21.172243], [7.615519, 4.145747, 19.205552], [2.729869, -1.490055, 21.156247], [1.460318, -2.178678, 19.160527], [3.985852, 0.69123, 21.171698], [2.856516, -0.060404, 19.205169], [5.237736, 2.808349, 21.156529], [3.935335, 2.202062, 19.20557], [5.204384, -1.449304, 21.155268], [5.214332, 4.236333, 19.181637], [6.45034, 0.670265, 21.171465], [5.242989, -0.005661, 19.160135], [7.701807, 2.793122, 21.171222], [6.468812, 2.053244, 19.159302], [0.274329, -0.052694, 0.972581], [7.682743, 4.236691, 23.14788], [1.522144, 2.107805, 0.976706], [1.51187, -2.182058, 23.177402], [2.735096, 4.239324, 0.972583], [2.743843, -0.046396, 23.147411], [3.96234, 6.383172, 0.976646], [3.980316, 2.098212, 23.147297], [3.981834, 2.07861, 0.976911], [3.978597, -2.184071, 23.16255], [5.215084, 4.236302, 0.995632], [5.213867, -0.04881, 23.177527], [6.45708, 6.382623, 0.972746], [6.445956, 2.098918, 23.177385], [0.36329, -0.106094, 5.036145], [5.239077, 1.420586, 3.001148], [1.607321, 2.130366, 5.026498], [0.328476, 1.350024, 2.896338], [2.642763, 4.191244, 5.035045], [1.463305, 3.525397, 3.001368], [2.665543, 0.02752, 5.027984], [2.76333, 5.62401, 3.002662], [3.95799, 1.996202, 5.026607], [2.743534, 1.382819, 2.99935], [5.215341, 4.238896, 4.988466], [3.921654, 3.490982, 2.896134], [6.460988, 6.488373, 5.035688], [5.215663, 5.729728, 2.895769], [1.689319, -1.287021, 15.142656], [6.450563, 0.670763, 17.110298], [5.214573, 4.237588, 15.126494], [3.846673, 4.020966, 17.127152], [7.510727, 3.347314, 15.126213], [6.08632, 3.161003, 17.125836], [3.603591, 0.25023, 15.126707], [2.107334, 0.086523, 17.084846], [7.135515, 5.773378, 15.143325], [4.475703, -0.890344, 17.126244], [3.296303, 2.694874, 15.127621], [8.115802, 4.724692, 17.083773], [5.584857, 1.807096, 15.142971], [4.186901, 1.482063, 17.085006], [2.911267, 5.169015, 11.155069], [6.450022, 0.67087, 13.118431], [5.214792, 4.237415, 11.148247], [3.798149, 4.039746, 13.103212], [7.513769, 3.331376, 11.161295], [6.094168, 3.109985, 13.103136], [3.614374, 0.261222, 11.161494], [2.209986, 0.059368, 13.125705], [7.173293, 5.766569, 11.154696], [5.751091, 5.563161, 13.102634], [3.280541, 2.699763, 11.160969], [1.862886, 2.508315, 13.125222], [5.559442, 1.776619, 11.154592], [4.156988, 1.584847, 13.125789], [2.926541, 5.199329, 7.114352], [7.685569, 7.090437, 9.078013], [5.214383, 4.236224, 7.421748], [3.7535, 4.031262, 9.175933], [1.311736, 1.127339, 7.120273], [6.121948, 3.075304, 9.176435], [4.916896, 6.691586, 7.120912], [2.244724, 0.058294, 9.113946], [7.192332, 5.736899, 7.1138], [5.765954, 5.604672, 9.176797], [3.237581, 2.750502, 7.120583], [1.843765, 2.477115, 9.114711], [5.524749, 1.773208, 7.114286], [4.139721, 1.615009, 9.113575]]}}, {"cell": "Σ7(0001) twist boundary with one Sn", "site": "in place of one Co, 0.0 Å from site 3, 12 neighbours at 2.51–2.61 Å and the next at 3.46", "energy_from_the_grain_eV": 0.129, "dft_version": "0.2.0", "k_mesh": [5, 5, 2], "energy_eV": -431951.9773542937, "stress_GPa": [[-3.5285, -0.0095, 0.0067], [-0.0095, -3.5051, -0.0193], [0.0067, -0.0193, -5.3781]], "total_site_moment_bohr_magnetons": 156.59, "start_made_by": "relaxation in the learned potential PET-OMat", "start_angstrom": {"symbols": ["Co", "Co", "Co", "Co", "Co", "Co", "Co", "Co", "Co", "Co", "Co", "Co", "Co", "Co", "Co", "Co", "Co", "Co", "Co", "Co", "Co", "Co", "Co", "Co", "Co", "Co", "Co", "Co", "Co", "Co", "Co", "Co", "Co", "Co", "Co", "Co", "Sn", "Co", "Co", "Co", "Co", "Co", "Co", "Co", "Co", "Co", "Co", "Co", "Co", "Co", "Co", "Co", "Co", "Co", "Co", "Co", "Co", "Co", "Co", "Co", "Co", "Co", "Co", "Co", "Co", "Co", "Co", "Co", "Co", "Co", "Co", "Co", "Co", "Co", "Co", "Co", "Co", "Co", "Co", "Co", "Co", "Co", "Co", "Co"], "cell": [[6.178, 2.140122, 0.0], [1.2356, 6.420366, 0.0], [1.2356, -3.56687, 24.167073]], "positions": [[3.115963, 3.23829, 21.16158], [8.108584, 4.736097, 19.201196], [3.112109, -1.064973, 21.130631], [1.848448, -1.73917, 19.159096], [4.304678, 1.084524, 21.16158], [3.071044, 0.335431, 19.159096], [5.575538, 3.190865, 21.16158], [4.33206, 2.50456, 19.201144], [5.56766, -1.06231, 21.160398], [5.611965, 4.538592, 19.201196], [6.793131, 1.065591, 21.130631], [5.453631, 0.379112, 19.201196], [8.033342, 3.232817, 21.130631], [6.841088, 2.497051, 19.159096], [0.623653, 0.378085, 0.958651], [8.042438, 4.640272, 23.171468], [1.847807, 2.501237, 0.957589], [1.855737, -1.770655, 23.174202], [3.085445, 4.636467, 0.958651], [3.094665, 0.357485, 23.174202], [4.344682, 6.77937, 0.958651], [4.33206, 2.50456, 23.189037], [4.33206, 2.50456, 0.948364], [4.326453, -1.776579, 23.171468], [5.571308, 4.657648, 0.957589], [5.569689, 0.369741, 23.171468], [6.812665, 6.775162, 0.957589], [6.810178, 2.506482, 23.174202], [0.664236, 0.293301, 4.938484], [5.587274, 1.756774, 2.925743], [1.752546, 2.472079, 5.075323], [0.615799, 1.790581, 3.035562], [3.13858, 4.714004, 4.938484], [1.866115, 3.923416, 3.035562], [3.015365, 0.366253, 4.938484], [3.09646, 6.07143, 2.942666], [4.33206, 2.50456, 5.049257], [3.056852, 1.791405, 2.925743], [5.593689, 4.754724, 5.075323], [4.352054, 3.9655, 2.925743], [6.885546, 6.70724, 5.075323], [5.571867, 6.079926, 3.035562], [1.35992, -1.677978, 15.124384], [6.208442, 0.234475, 17.084419], [4.872495, 3.84071, 15.153417], [3.46213, 3.588688, 17.12591], [7.138347, 2.889534, 15.124384], [5.705908, 2.715876, 17.12591], [3.262313, -0.118243, 15.124384], [1.86086, -0.348936, 17.084435], [6.80326, 5.358056, 15.127266], [4.12422, -1.155769, 17.084419], [2.904703, 2.304514, 15.153417], [7.605918, 4.154729, 17.084419], [5.218983, 1.368454, 15.153417], [3.828142, 1.209114, 17.12591], [2.565831, 4.748516, 11.156578], [6.099372, 0.265922, 13.115596], [4.860022, 3.829455, 11.166699], [3.449528, 3.620929, 13.106915], [7.158497, 2.91218, 11.156578], [5.740131, 2.71067, 13.106915], [3.271851, -0.147017, 11.156578], [1.86086, -0.348936, 13.098564], [6.80326, 5.358056, 11.174425], [5.387122, 5.154416, 13.115596], [2.920687, 2.29934, 11.166699], [1.509686, 2.093342, 13.115596], [5.215471, 1.384884, 11.166699], [3.806522, 1.182079, 13.106915], [2.488481, 4.758402, 7.138262], [7.32114, 6.680218, 9.137471], [4.855845, 3.851039, 7.228864], [3.442496, 3.642652, 9.134474], [1.027734, 0.834102, 7.138262], [5.76246, 2.705899, 9.134474], [4.537564, 6.201419, 7.138262], [1.86086, -0.348936, 9.112886], [6.80326, 5.358056, 7.162306], [5.399293, 5.145471, 9.137471], [2.904082, 2.284931, 7.228864], [1.511346, 2.108355, 9.137471], [5.236253, 1.377709, 7.228864], [3.791225, 1.165128, 9.134474]]}, "relaxed_by_dft_angstrom": {"symbols": ["Co", "Co", "Co", "Co", "Co", "Co", "Co", "Co", "Co", "Co", "Co", "Co", "Co", "Co", "Co", "Co", "Co", "Co", "Co", "Co", "Co", "Co", "Co", "Co", "Co", "Co", "Co", "Co", "Co", "Co", "Co", "Co", "Co", "Co", "Co", "Co", "Sn", "Co", "Co", "Co", "Co", "Co", "Co", "Co", "Co", "Co", "Co", "Co", "Co", "Co", "Co", "Co", "Co", "Co", "Co", "Co", "Co", "Co", "Co", "Co", "Co", "Co", "Co", "Co", "Co", "Co", "Co", "Co", "Co", "Co", "Co", "Co", "Co", "Co", "Co", "Co", "Co", "Co", "Co", "Co", "Co", "Co", "Co", "Co"], "cell": [[6.178, 2.140122, 0.0], [1.2356, 6.420366, 0.0], [1.2356, -3.56687, 24.167073]], "positions": [[3.11459, 3.235018, 21.179376], [8.109615, 4.743936, 19.199078], [3.111263, -1.064153, 21.140911], [1.846957, -1.736287, 19.158651], [4.3082, 1.084971, 21.179376], [3.069292, 0.332698, 19.158651], [5.57339, 3.19369, 21.179376], [4.33206, 2.50456, 19.199354], [5.56766, -1.06231, 21.181776], [5.618239, 4.533779, 19.199078], [6.794263, 1.065913, 21.140911], [5.446326, 0.376086, 19.199078], [8.033054, 3.231675, 21.140911], [6.844331, 2.496902, 19.158651], [0.627655, 0.382988, 0.981176], [8.044401, 4.636976, 23.161577], [1.843665, 2.501783, 0.973848], [1.854245, -1.77056, 23.15233], [3.079197, 4.63748, 0.981176], [3.09533, 0.356147, 23.15233], [4.346928, 6.773454, 0.981176], [4.33206, 2.50456, 23.178611], [4.33206, 2.50456, 0.966905], [4.322616, -1.77663, 23.161577], [5.573853, 4.660961, 0.973848], [5.571563, 0.373089, 23.161577], [6.814262, 6.7713, 0.973848], [6.811005, 2.507726, 23.15233], [0.657392, 0.269723, 4.974895], [5.596006, 1.749608, 2.888443], [1.732612, 2.462903, 5.08155], [0.604045, 1.785645, 3.025448], [3.162419, 4.719866, 4.974895], [1.876266, 3.915705, 3.025448], [2.998369, 0.383968, 4.974895], [3.09646, 6.07143, 2.944038], [4.33206, 2.50456, 5.016971], [3.04628, 1.787427, 2.888443], [5.595708, 4.776576, 5.08155], [4.353895, 3.976645, 2.888443], [6.90346, 6.694566, 5.08155], [5.573469, 6.092573, 3.025448], [1.35934, -1.678263, 15.121488], [6.210923, 0.232614, 17.08609], [4.871446, 3.8403, 15.153202], [3.463165, 3.588479, 17.130595], [7.13839, 2.890178, 15.121488], [5.705209, 2.715085, 17.130595], [3.26285, -0.118602, 15.121488], [1.86086, -0.348936, 17.089627], [6.80326, 5.358056, 15.127813], [4.124591, -1.152691, 17.08609], [2.905582, 2.303811, 15.153202], [7.603066, 4.153511, 17.08609], [5.219152, 1.369568, 15.153202], [3.827805, 1.210115, 17.130595], [2.566265, 4.746746, 11.154036], [6.099883, 0.266006, 13.118912], [4.860408, 3.826237, 11.1587], [3.449918, 3.620854, 13.108972], [7.156748, 2.91269, 11.154036], [5.73987, 2.71037, 13.108972], [3.273168, -0.145757, 11.154036], [1.86086, -0.348936, 13.101813], [6.80326, 5.358056, 11.17257], [5.386792, 5.154816, 13.118912], [2.92328, 2.301284, 11.1587], [1.509504, 2.092856, 13.118912], [5.212492, 1.386158, 11.1587], [3.806392, 1.182455, 13.108972], [2.489289, 4.759983, 7.150688], [7.321712, 6.682696, 9.140249], [4.848057, 3.851125, 7.191714], [3.442279, 3.634827, 9.124555], [1.028699, 0.832613, 7.150688], [5.755791, 2.709999, 9.124555], [4.535792, 6.201327, 7.150688], [1.86086, -0.348936, 9.108412], [6.80326, 5.358056, 7.180943], [5.396862, 5.144728, 9.140249], [2.907902, 2.278143, 7.191714], [1.513206, 2.106621, 9.140249], [5.240221, 1.384411, 7.191714], [3.79811, 1.168853, 9.124555]]}}, {"cell": "Σ7(0001) twist boundary with one Sn", "site": "in place of one Co, 0.0 Å from site 6, with like sites only 2.42 Å apart, 12 neighbours at 2.54–2.59 Å and the next at 3.46", "energy_from_the_grain_eV": 0.17, "dft_version": "0.2.0", "k_mesh": [5, 5, 2], "energy_eV": -431951.93908960494, "stress_GPa": [[-3.5523, 0.0003, -0.0375], [0.0003, -3.6162, -0.0426], [-0.0375, -0.0426, -5.2963]], "total_site_moment_bohr_magnetons": 156.63, "start_made_by": "relaxation in the learned potential PET-OMat", "start_angstrom": {"symbols": ["Co", "Co", "Co", "Co", "Co", "Co", "Co", "Co", "Co", "Co", "Co", "Co", "Co", "Co", "Co", "Co", "Co", "Co", "Co", "Co", "Co", "Co", "Co", "Co", "Co", "Co", "Co", "Co", "Co", "Co", "Co", "Co", "Co", "Co", "Co", "Co", "Co", "Co", "Co", "Co", "Co", "Co", "Co", "Co", "Co", "Co", "Co", "Co", "Co", "Co", "Co", "Co", "Co", "Co", "Co", "Co", "Co", "Co", "Co", "Co", "Co", "Co", "Co", "Co", "Co", "Sn", "Co", "Co", "Co", "Co", "Co", "Co", "Co", "Co", "Co", "Co", "Co", "Co", "Co", "Co", "Co", "Co", "Co", "Co"], "cell": [[6.178, 2.140122, 0.0], [1.2356, 6.420366, 0.0], [1.2356, -3.56687, 24.167073]], "positions": [[3.109231, 3.243929, 21.204], [8.093949, 4.744804, 19.245943], [3.103561, -1.057307, 21.173728], [1.841264, -1.734785, 19.200165], [4.297259, 1.089612, 21.203071], [3.063153, 0.342587, 19.193383], [5.568673, 3.19603, 21.205597], [4.32454, 2.509185, 19.243636], [5.558766, -1.056226, 21.203041], [5.598735, 4.543127, 19.246288], [6.785677, 1.070196, 21.173974], [5.446023, 0.383567, 19.237867], [8.027582, 3.238388, 21.175511], [6.835951, 2.50439, 19.207991], [0.615319, 0.371602, 1.008537], [8.035096, 4.646291, 23.214813], [1.849904, 2.507369, 1.001459], [1.850488, -1.767264, 23.222024], [3.089829, 4.644129, 1.008745], [3.087842, 0.364071, 23.222551], [4.330584, 6.790572, 1.008502], [4.324553, 2.508538, 23.234453], [4.325771, 2.50848, 0.988307], [4.319839, -1.772959, 23.214713], [5.563807, 4.653616, 1.000886], [5.561116, 0.373929, 23.214934], [6.80031, 6.784445, 1.001007], [6.801382, 2.509655, 23.222093], [0.549494, 0.275475, 4.978491], [5.541638, 1.772241, 3.017887], [1.818986, 2.514202, 5.023787], [0.625282, 1.779849, 3.049873], [3.20555, 4.630852, 4.975548], [1.864482, 3.945676, 3.04775], [3.045106, 0.470862, 4.983733], [3.090545, 6.074724, 3.020621], [4.328289, 2.506476, 4.981099], [3.082887, 1.820923, 3.019896], [5.588438, 4.675983, 5.025183], [4.354812, 3.926412, 3.017839], [6.810446, 6.748739, 5.0209], [5.54533, 6.075908, 3.049529], [1.375506, -1.671156, 15.133937], [6.222494, 0.235073, 17.12327], [4.858455, 3.793027, 15.250916], [3.459367, 3.580157, 17.169892], [7.131169, 2.891876, 15.134648], [5.714747, 2.695694, 17.165561], [3.233533, -0.073807, 15.21948], [1.861299, -0.354875, 17.119608], [6.86189, 5.360246, 15.221449], [4.136107, -1.168115, 17.11588], [2.914859, 2.305786, 15.175178], [7.629631, 4.132959, 17.125998], [5.230629, 1.353775, 15.16409], [3.84427, 1.20499, 17.160178], [2.582782, 4.748558, 11.097114], [6.170018, 0.301152, 13.089994], [4.842138, 3.772181, 11.019686], [3.387267, 3.57479, 13.081939], [7.146363, 2.91519, 11.096721], [5.749002, 2.628247, 13.083453], [3.252191, -0.105217, 11.013728], [1.799645, -0.317737, 13.070387], [6.863992, 5.360689, 11.034173], [5.393621, 5.146896, 13.09267], [2.93067, 2.293585, 11.093676], [1.58684, 2.050744, 13.091232], [5.22491, 1.370727, 11.106192], [3.810439, 1.254969, 13.085588], [2.462869, 4.774738, 7.095438], [7.31682, 6.690123, 9.062494], [4.841414, 3.797955, 7.061954], [3.440082, 3.63874, 9.030093], [1.060747, 0.852861, 7.095298], [5.76599, 2.694903, 9.03379], [4.545835, 6.165734, 7.102177], [1.859047, -0.347991, 9.059257], [6.808795, 5.358023, 7.102575], [5.407393, 5.12686, 9.069805], [2.961604, 2.291309, 7.055096], [1.535615, 2.107012, 9.059668], [5.207827, 1.418994, 7.0543], [3.80367, 1.175044, 9.030352]]}, "relaxed_by_dft_angstrom": {"symbols": ["Co", "Co", "Co", "Co", "Co", "Co", "Co", "Co", "Co", "Co", "Co", "Co", "Co", "Co", "Co", "Co", "Co", "Co", "Co", "Co", "Co", "Co", "Co", "Co", "Co", "Co", "Co", "Co", "Co", "Co", "Co", "Co", "Co", "Co", "Co", "Co", "Co", "Co", "Co", "Co", "Co", "Co", "Co", "Co", "Co", "Co", "Co", "Co", "Co", "Co", "Co", "Co", "Co", "Co", "Co", "Co", "Co", "Co", "Co", "Co", "Co", "Co", "Co", "Co", "Co", "Sn", "Co", "Co", "Co", "Co", "Co", "Co", "Co", "Co", "Co", "Co", "Co", "Co", "Co", "Co", "Co", "Co", "Co", "Co"], "cell": [[6.178, 2.140122, 0.0], [1.2356, 6.420366, 0.0], [1.2356, -3.56687, 24.167073]], "positions": [[3.115925, 3.240075, 21.209262], [8.108704, 4.737899, 19.244019], [3.110439, -1.061932, 21.180335], [1.85337, -1.73756, 19.197444], [4.30472, 1.08545, 21.209147], [3.071827, 0.337873, 19.198773], [5.574161, 3.189435, 21.21608], [4.335543, 2.506343, 19.241336], [5.56786, -1.059519, 21.210196], [5.621547, 4.533765, 19.261004], [6.794526, 1.06606, 21.178479], [5.455365, 0.376438, 19.242637], [8.032827, 3.232896, 21.178932], [6.84418, 2.494834, 19.203501], [0.618074, 0.368777, 1.015605], [8.040375, 4.641871, 23.212679], [1.8519, 2.504138, 1.006566], [1.855232, -1.770939, 23.217946], [3.092027, 4.640033, 1.014635], [3.091463, 0.360338, 23.219459], [4.33481, 6.786746, 1.013984], [4.328292, 2.504974, 23.232728], [4.328158, 2.50537, 0.992444], [4.324121, -1.776805, 23.212423], [5.567139, 4.649922, 1.005864], [5.565538, 0.371058, 23.212062], [6.802952, 6.780678, 1.006967], [6.806372, 2.505386, 23.218811], [0.554386, 0.26461, 4.970624], [5.543569, 1.769077, 3.010801], [1.820249, 2.512308, 5.025729], [0.625848, 1.777658, 3.047167], [3.214229, 4.628817, 4.97068], [1.866917, 3.941424, 3.043714], [3.04836, 0.471565, 4.98013], [3.093618, 6.070936, 3.018803], [4.331533, 2.50539, 4.984896], [3.084754, 1.817337, 3.013563], [5.592579, 4.671675, 5.034481], [4.358711, 3.92305, 3.010669], [6.811526, 6.74442, 5.020498], [5.548578, 6.071107, 3.046767], [1.369941, -1.663791, 15.119852], [6.214799, 0.245864, 17.120771], [4.85623, 3.807801, 15.247591], [3.449782, 3.581164, 17.165434], [7.128887, 2.904377, 15.121134], [5.708282, 2.703827, 17.167067], [3.235122, -0.073903, 15.213122], [1.853072, -0.347094, 17.123876], [6.845011, 5.368511, 15.228666], [4.119672, -1.160184, 17.150441], [2.911896, 2.310799, 15.156262], [7.615526, 4.144435, 17.128489], [5.219514, 1.360776, 15.148704], [3.833194, 1.213262, 17.169096], [2.583555, 4.74944, 11.089947], [6.172874, 0.298099, 13.103951], [4.844561, 3.771626, 10.987157], [3.399661, 3.573259, 13.090374], [7.142139, 2.91911, 11.091475], [5.736061, 2.622403, 13.096912], [3.250399, -0.115704, 10.982993], [1.791059, -0.3057, 13.087366], [6.858106, 5.364323, 11.00369], [5.390684, 5.149845, 13.110912], [2.928788, 2.291488, 11.080368], [1.57813, 2.070206, 13.104658], [5.219625, 1.366815, 11.098063], [3.791936, 1.246695, 13.092645], [2.448942, 4.790653, 7.078003], [7.315872, 6.688354, 9.07485], [4.828923, 3.796375, 7.061902], [3.435677, 3.64356, 9.041606], [1.06301, 0.863942, 7.07823], [5.760136, 2.696031, 9.045287], [4.539013, 6.163916, 7.097568], [1.850797, -0.345385, 9.071657], [6.808669, 5.362873, 7.094519], [5.40376, 5.135669, 9.071691], [2.964427, 2.290784, 7.048527], [1.527239, 2.105771, 9.075483], [5.205381, 1.429619, 7.041145], [3.800371, 1.18011, 9.044969]]}}], "run_times": ["r²SCAN lattice constants in the DFT code (2 atoms): 114 s on 16 vCPUs (AMD EPYC).", "r²SCAN equation of state in the DFT code (2 atoms): 35 s on 16 vCPUs (AMD EPYC).", "vibrations with the learned potential PET-OMat (96 atoms): 72 s on 16 vCPUs (AMD EPYC).", "search for sites, and vibrations, with the learned potential PET-OMat, 4 runs (80 to 96 atoms): 57 to 248 s each on 16 vCPUs (AMD EPYC, Intel Xeon).", "r²SCAN relaxation, 13 runs (80 to 96 atoms): 153 to 4,715 s each on 60 vCPUs (AMD EPYC, Intel Xeon).", "search for the boundary's structure with the learned potential PET-OMat, 3 runs (80 to 96 atoms): 78 to 117 s each on 16 vCPUs (Intel Xeon).", "r²SCAN relaxation (84 atoms): 2,105 s on 16 vCPUs (Intel Xeon)."]}